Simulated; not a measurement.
{"material": "F in Ru at 650 K", "family": "solutes at the grain boundaries of liners, plugs and other chip metals", "design": {"metal": "Ru", "solute": "F", "kelvin": 650}, "subject": "A solute's segregation to high-angle grain boundaries of a metal", "method": "The DFT code: r²SCAN with PAW at 420 eV and Gaussian smearing of 0.2 eV, extrapolated to none, with spin where the host is Co, and a starting spin on solutes that may keep one. One solute lies in a crystal of 96 to 128 atoms, or at one of three high-angle boundaries in a periodic bicrystal of 80 to 112. The learned potential PET-OMat (or PET-MAD, for Ti, and for O and F in Co, Mo and W) picks up to four sites at each, and DFT relaxes them. The boundaries' widths, the harmonic vibrations and the thermal expansion come from such a potential. White and Coghlan's isotherm combines the sites. Each energy is corrected, from DFT's stress, for the strain that the cell would release if the grain could swell or the boundary widen. The boundary's stiffness is the potential's.", "check_against_measurements": {"summary": "No usable free energy of one solute was found measured in any of these metals, so the checks are on others. On fourteen pairs in Cu, Ni, Al, Pt and Nb, the change between two solutes was 0.28 eV off, against 0.46 for predicting no change, and on ten in Fe it was 0.55 against 0.35, mostly since P and S were 1.1 and 0.7 eV too strong, with nearly every large change in the right direction. The measured values were about 0.6 of ours, so the error grows with the strength. Four pairs in hcp metals were checked, which is too few for a verdict. Ca and Y in Mg (−0.37 and −0.25 eV) were near the −0.32 and −0.27 that we derived from single boundaries' profiles (Mouhib 2024, whose own value from the peak is about −0.16, and Robson 2016). Co and Cr in Zr were too strong by 1.2 and 0.5 eV, against tracer diffusion's −0.07 and 0 (Corvalán Moya 2007), and the cause is unchecked. In an as-grown Ru film, which needn't be at equilibrium, one impurity that segregates in our calculation wasn't enriched at the boundaries (Wang and co-workers). Nothing checks the deepest site or the added volume, and the clean boundaries' energies, which the reports print, failed a check against hot metals, by threefold in W and Mo.", "properties": {"free energy of segregation to the boundaries": {"bar": "unchecked", "least_change_taken_as_resolved": "0.7 eV"}}, "failed": {"a clean boundary's energy": "an error in a change of 0.60 in the logarithm, against a bar of 0.30 and 0.50 for predicting no change"}}, "limits": "Three ordered boundaries stand for a polycrystal's. The sites fill independently, so solutes neither attract nor repel one another, beyond their own images 5 to 10 Å away. Whether the solute would dissolve or precipitate isn't tested. A site is set aside if the boundary rebuilds around it and stays so without the solute. In the small cell one grain can slide about 1 Å towards a solute. Such sites are kept, and their number is rough. A solute with no preference comes out near −0.05 eV, since the sites that are counted can make several monolayers. The boundaries in Ti, hcp Co and Au include twins or other boundaries of low energy, since some that are more general rebuild in the potential. r²SCAN in the DFT code gives hcp Co a fault of −75 mJ/m², against a measured 27 (Korner 1983), and magnetises Pd, which is held nonmagnetic here. The causes are unchecked. A solute with spin starts from one state in each cell, and no lower one is sought. In test cells of non-magnetic metals, of which only Cu's had a grain boundary, other starts lowered none by more than 0.13 eV, except Co in Au (0.7 eV). At the twist boundaries of Ti and hcp Co, the k-mesh lacks some of the cell's symmetry along its long axis, which the DFT code may warn of. The effect wasn't measured.", "values": [{"property": "volume that one dissolved atom adds", "value": -0.075, "unit": "Å³"}, {"property": "free energy of segregation to the boundaries", "value": -1.786, "unit": "eV"}, {"property": "segregation energy at the deepest site that was calculated", "value": -2.115, "unit": "eV"}], "free_energy_of_segregation_eV_by_kelvin": {"400": -1.868, "500": -1.835, "600": -1.802, "700": -1.769, "800": -1.736, "900": -1.703}, "report": "Ru is hcp here, with a = 2.704 Å, c = 4.262 Å and a bulk modulus of 339 GPa.\nIn the grain, F (in place of one Ru, 3 neighbours at 2.17–2.31 Å and the next at 2.60) changes the volume by -0.07 Å³, or -1% of one Ru atom's. The learned potential PET-OMat relaxed that cell, and r²SCAN relaxed it further.\nThe energy to move one F from the grain to each site, without vibrations, so that a negative one attracts it. The learned potential PET-OMat picked and first relaxed these sites, and r²SCAN in the DFT code relaxed them further wherever its forces asked for that. A site's number names a place in that clean boundary, and is the same for every solute in this metal. Its count can take in other sites that are nearly alike.\n  Σ7(21-30) tilt, clean 1.90 J/m² at 0 K:\n    -2.03 eV, counted as 6.6 sites/nm² (in place of one Ru, 0.8 Å from site 2, 3 neighbours at 2.22–2.29 Å and the next at 2.65)\n    -2.01 eV, counted as 6.6 sites/nm² (in place of one Ru, 0.7 Å from site 3, 4 neighbours at 2.16–2.48 Å and the next at 2.75)\n    -1.97 eV, counted as 6.6 sites/nm² (in place of one Ru, 0.8 Å from site 1, 4 neighbours at 2.14–2.38 Å and the next at 2.68)\n    -1.57 eV, counted as 6.6 sites/nm² (interstitial, 5 neighbours at 2.09–2.30 Å and the next at 2.75)\n  (11-22) twin, clean 0.77 J/m² at 0 K:\n    -1.21 eV, counted as 8.5 sites/nm² (in place of one Ru, 0.7 Å from site 1, with like sites only 2.50 Å apart, 2 neighbours at 2.11–2.16 Å and the next at 2.53)\n    -0.77 eV, counted as 8.5 sites/nm² (in place of one Ru, 0.8 Å from site 3, with like sites only 2.65 Å apart, 3 neighbours at 2.18–2.29 Å and the next at 2.59)\n  Σ7(0001) twist, clean 1.19 J/m² at 0 K:\n    -2.12 eV, counted as 2.3 sites/nm² (in place of one Ru, with the grains slid, 5 neighbours at 2.08–2.73 Å and the next at 2.87)\nTo the three boundaries together, at 650 K and a quarter of a monolayer, the free energy of segregation is -1.79 eV. It would be -1.94 without the vibrations and thermal expansion, which are the learned potential's, on the structures that it relaxed.", "cells": [{"cell": "clean grain", "k_mesh": [5, 5, 5], "energy_eV": -565507.420461315, "stress_GPa": [[-0.1759, 0.0, -0.0], [0.0, -0.1759, -0.0], [-0.0, -0.0, -0.1115]], "total_site_moment_bohr_magnetons": 0.0, "start_made_by": "the ideal lattice", "start_angstrom": {"symbols": ["Ru", "Ru", "Ru", "Ru", "Ru", "Ru", "Ru", "Ru", "Ru", "Ru", "Ru", "Ru", "Ru", "Ru", "Ru", "Ru", "Ru", "Ru", "Ru", "Ru", "Ru", "Ru", "Ru", "Ru", "Ru", "Ru", "Ru", "Ru", "Ru", "Ru", "Ru", "Ru", "Ru", "Ru", "Ru", "Ru", "Ru", "Ru", "Ru", "Ru", "Ru", "Ru", "Ru", "Ru", "Ru", "Ru", "Ru", "Ru", "Ru", "Ru", "Ru", "Ru", "Ru", "Ru", "Ru", "Ru", "Ru", "Ru", "Ru", "Ru", "Ru", "Ru", "Ru", "Ru", "Ru", "Ru", "Ru", "Ru", "Ru", "Ru", "Ru", "Ru", "Ru", "Ru", "Ru", "Ru", "Ru", "Ru", "Ru", "Ru", "Ru", "Ru", "Ru", "Ru", "Ru", "Ru", "Ru", "Ru", "Ru", "Ru", "Ru", "Ru", "Ru", "Ru", "Ru", "Ru"], "cell": [[10.8148, 0.0, 0.0], [-5.4074, 9.365892, 0.0], [0.0, 0.0, 12.7848]], "positions": [[0.0, 0.0, 0.0], [0.0, 1.560982, 2.1308], [0.0, 0.0, 4.2616], [0.0, 1.560982, 6.3924], [0.0, 0.0, 8.5232], [0.0, 1.560982, 10.654], [-1.35185, 2.341473, 0.0], [-1.35185, 3.902455, 2.1308], [-1.35185, 2.341473, 4.2616], [-1.35185, 3.902455, 6.3924], [-1.35185, 2.341473, 8.5232], [-1.35185, 3.902455, 10.654], [-2.7037, 4.682946, 0.0], [-2.7037, 6.243928, 2.1308], [-2.7037, 4.682946, 4.2616], [-2.7037, 6.243928, 6.3924], [-2.7037, 4.682946, 8.5232], [-2.7037, 6.243928, 10.654], [-4.05555, 7.024419, 0.0], [-4.05555, 8.585401, 2.1308], [-4.05555, 7.024419, 4.2616], [-4.05555, 8.585401, 6.3924], [-4.05555, 7.024419, 8.5232], [-4.05555, 8.585401, 10.654], [2.7037, 0.0, 0.0], [2.7037, 1.560982, 2.1308], [2.7037, 0.0, 4.2616], [2.7037, 1.560982, 6.3924], [2.7037, 0.0, 8.5232], [2.7037, 1.560982, 10.654], [1.35185, 2.341473, 0.0], [1.35185, 3.902455, 2.1308], [1.35185, 2.341473, 4.2616], [1.35185, 3.902455, 6.3924], [1.35185, 2.341473, 8.5232], [1.35185, 3.902455, 10.654], [0.0, 4.682946, 0.0], [0.0, 6.243928, 2.1308], [0.0, 4.682946, 4.2616], [0.0, 6.243928, 6.3924], [0.0, 4.682946, 8.5232], [0.0, 6.243928, 10.654], [-1.35185, 7.024419, 0.0], [-1.35185, 8.585401, 2.1308], [-1.35185, 7.024419, 4.2616], [-1.35185, 8.585401, 6.3924], [-1.35185, 7.024419, 8.5232], [-1.35185, 8.585401, 10.654], [5.4074, 0.0, 0.0], [5.4074, 1.560982, 2.1308], [5.4074, 0.0, 4.2616], [5.4074, 1.560982, 6.3924], [5.4074, 0.0, 8.5232], [5.4074, 1.560982, 10.654], [4.05555, 2.341473, 0.0], [4.05555, 3.902455, 2.1308], [4.05555, 2.341473, 4.2616], [4.05555, 3.902455, 6.3924], [4.05555, 2.341473, 8.5232], [4.05555, 3.902455, 10.654], [2.7037, 4.682946, 0.0], [2.7037, 6.243928, 2.1308], [2.7037, 4.682946, 4.2616], [2.7037, 6.243928, 6.3924], [2.7037, 4.682946, 8.5232], [2.7037, 6.243928, 10.654], [1.35185, 7.024419, 0.0], [1.35185, 8.585401, 2.1308], [1.35185, 7.024419, 4.2616], [1.35185, 8.585401, 6.3924], [1.35185, 7.024419, 8.5232], [1.35185, 8.585401, 10.654], [8.1111, 0.0, 0.0], [8.1111, 1.560982, 2.1308], [8.1111, 0.0, 4.2616], [8.1111, 1.560982, 6.3924], [8.1111, 0.0, 8.5232], [8.1111, 1.560982, 10.654], [6.75925, 2.341473, 0.0], [6.75925, 3.902455, 2.1308], [6.75925, 2.341473, 4.2616], [6.75925, 3.902455, 6.3924], [6.75925, 2.341473, 8.5232], [6.75925, 3.902455, 10.654], [5.4074, 4.682946, 0.0], [5.4074, 6.243928, 2.1308], [5.4074, 4.682946, 4.2616], [5.4074, 6.243928, 6.3924], [5.4074, 4.682946, 8.5232], [5.4074, 6.243928, 10.654], [4.05555, 7.024419, 0.0], [4.05555, 8.585401, 2.1308], [4.05555, 7.024419, 4.2616], [4.05555, 8.585401, 6.3924], [4.05555, 7.024419, 8.5232], [4.05555, 8.585401, 10.654]]}, "relaxed_by_dft_angstrom": {"symbols": ["Ru", "Ru", "Ru", "Ru", "Ru", "Ru", "Ru", "Ru", "Ru", "Ru", "Ru", "Ru", "Ru", "Ru", "Ru", "Ru", "Ru", "Ru", "Ru", "Ru", "Ru", "Ru", "Ru", "Ru", "Ru", "Ru", "Ru", "Ru", "Ru", "Ru", "Ru", "Ru", "Ru", "Ru", "Ru", "Ru", "Ru", "Ru", "Ru", "Ru", "Ru", "Ru", "Ru", "Ru", "Ru", "Ru", "Ru", "Ru", "Ru", "Ru", "Ru", "Ru", "Ru", "Ru", "Ru", "Ru", "Ru", "Ru", "Ru", "Ru", "Ru", "Ru", "Ru", "Ru", "Ru", "Ru", "Ru", "Ru", "Ru", "Ru", "Ru", "Ru", "Ru", "Ru", "Ru", "Ru", "Ru", "Ru", "Ru", "Ru", "Ru", "Ru", "Ru", "Ru", "Ru", "Ru", "Ru", "Ru", "Ru", "Ru", "Ru", "Ru", "Ru", "Ru", "Ru", "Ru"], "cell": [[10.8148, 0.0, 0.0], [-5.4074, 9.365892, 0.0], [0.0, 0.0, 12.7848]], "positions": [[-0.0, -0.0, -0.0], [0.0, 1.560982, 2.1308], [-0.0, -0.0, 4.2616], [0.0, 1.560982, 6.3924], [-0.0, -0.0, 8.5232], [0.0, 1.560982, 10.654], [-1.35185, 2.341473, -0.0], [-1.35185, 3.902455, 2.1308], [-1.35185, 2.341473, 4.2616], [-1.35185, 3.902455, 6.3924], [-1.35185, 2.341473, 8.5232], [-1.35185, 3.902455, 10.654], [-2.7037, 4.682946, -0.0], [-2.7037, 6.243928, 2.1308], [-2.7037, 4.682946, 4.2616], [-2.7037, 6.243928, 6.3924], [-2.7037, 4.682946, 8.5232], [-2.7037, 6.243928, 10.654], [-4.05555, 7.024419, -0.0], [-4.05555, 8.585401, 2.1308], [-4.05555, 7.024419, 4.2616], [-4.05555, 8.585401, 6.3924], [-4.05555, 7.024419, 8.5232], [-4.05555, 8.585401, 10.654], [2.7037, -0.0, -0.0], [2.7037, 1.560982, 2.1308], [2.7037, -0.0, 4.2616], [2.7037, 1.560982, 6.3924], [2.7037, -0.0, 8.5232], [2.7037, 1.560982, 10.654], [1.35185, 2.341473, -0.0], [1.35185, 3.902455, 2.1308], [1.35185, 2.341473, 4.2616], [1.35185, 3.902455, 6.3924], [1.35185, 2.341473, 8.5232], [1.35185, 3.902455, 10.654], [-0.0, 4.682946, -0.0], [0.0, 6.243928, 2.1308], [-0.0, 4.682946, 4.2616], [0.0, 6.243928, 6.3924], [-0.0, 4.682946, 8.5232], [0.0, 6.243928, 10.654], [-1.35185, 7.024419, -0.0], [-1.35185, 8.585401, 2.1308], [-1.35185, 7.024419, 4.2616], [-1.35185, 8.585401, 6.3924], [-1.35185, 7.024419, 8.5232], [-1.35185, 8.585401, 10.654], [5.4074, -0.0, -0.0], [5.4074, 1.560982, 2.1308], [5.4074, -0.0, 4.2616], [5.4074, 1.560982, 6.3924], [5.4074, -0.0, 8.5232], [5.4074, 1.560982, 10.654], [4.05555, 2.341473, -0.0], [4.05555, 3.902455, 2.1308], [4.05555, 2.341473, 4.2616], [4.05555, 3.902455, 6.3924], [4.05555, 2.341473, 8.5232], [4.05555, 3.902455, 10.654], [2.7037, 4.682946, -0.0], [2.7037, 6.243928, 2.1308], [2.7037, 4.682946, 4.2616], [2.7037, 6.243928, 6.3924], [2.7037, 4.682946, 8.5232], [2.7037, 6.243928, 10.654], [1.35185, 7.024419, -0.0], [1.35185, 8.585401, 2.1308], [1.35185, 7.024419, 4.2616], [1.35185, 8.585401, 6.3924], [1.35185, 7.024419, 8.5232], [1.35185, 8.585401, 10.654], [8.1111, -0.0, -0.0], [8.1111, 1.560982, 2.1308], [8.1111, -0.0, 4.2616], [8.1111, 1.560982, 6.3924], [8.1111, -0.0, 8.5232], [8.1111, 1.560982, 10.654], [6.75925, 2.341473, -0.0], [6.75925, 3.902455, 2.1308], [6.75925, 2.341473, 4.2616], [6.75925, 3.902455, 6.3924], [6.75925, 2.341473, 8.5232], [6.75925, 3.902455, 10.654], [5.4074, 4.682946, -0.0], [5.4074, 6.243928, 2.1308], [5.4074, 4.682946, 4.2616], [5.4074, 6.243928, 6.3924], [5.4074, 4.682946, 8.5232], [5.4074, 6.243928, 10.654], [4.05555, 7.024419, -0.0], [4.05555, 8.585401, 2.1308], [4.05555, 7.024419, 4.2616], [4.05555, 8.585401, 6.3924], [4.05555, 7.024419, 8.5232], [4.05555, 8.585401, 10.654]]}}, {"cell": "grain with one F", "site": "in place of one Ru, 3 neighbours at 2.17–2.31 Å and the next at 2.60", "energy_from_the_grain_eV": 0.0, "k_mesh": [5, 5, 5], "energy_eV": -560421.6216165322, "stress_GPa": [[-0.1252, 0.0244, -0.0931], [0.0244, -0.0969, 0.0537], [-0.0931, 0.0537, -0.1827]], "total_site_moment_bohr_magnetons": 0.0, "start_made_by": "relaxation in the learned potential PET-OMat", "start_angstrom": {"symbols": ["F", "Ru", "Ru", "Ru", "Ru", "Ru", "Ru", "Ru", "Ru", "Ru", "Ru", "Ru", "Ru", "Ru", "Ru", "Ru", "Ru", "Ru", "Ru", "Ru", "Ru", "Ru", "Ru", "Ru", "Ru", "Ru", "Ru", "Ru", "Ru", "Ru", "Ru", "Ru", "Ru", "Ru", "Ru", "Ru", "Ru", "Ru", "Ru", "Ru", "Ru", "Ru", "Ru", "Ru", "Ru", "Ru", "Ru", "Ru", "Ru", "Ru", "Ru", "Ru", "Ru", "Ru", "Ru", "Ru", "Ru", "Ru", "Ru", "Ru", "Ru", "Ru", "Ru", "Ru", "Ru", "Ru", "Ru", "Ru", "Ru", "Ru", "Ru", "Ru", "Ru", "Ru", "Ru", "Ru", "Ru", "Ru", "Ru", "Ru", "Ru", "Ru", "Ru", "Ru", "Ru", "Ru", "Ru", "Ru", "Ru", "Ru", "Ru", "Ru", "Ru", "Ru", "Ru", "Ru"], "cell": [[10.8148, 0.0, 0.0], [-5.4074, 9.365892, 0.0], [0.0, 0.0, 12.7848]], "positions": [[0.497588, -0.282842, -0.13089], [-0.007996, 1.556522, 2.149655], [-0.007515, 0.008779, 4.264873], [-0.005305, 1.568932, 6.397955], [-0.011065, 0.010829, 8.529885], [-0.018126, 1.572019, 10.634349], [-1.351143, 2.351235, 0.006468], [-1.355703, 3.911802, 2.140711], [-1.353604, 2.346068, 4.264611], [-1.357684, 3.909242, 6.397752], [-1.356862, 2.349476, 8.528769], [-1.358566, 3.914426, 10.656528], [-2.706126, 4.696598, 0.007347], [-2.700965, 6.242955, 2.148341], [-2.708826, 4.687933, 4.271529], [-2.710479, 6.252039, 6.400208], [-2.710423, 4.689533, 8.526132], [-2.701382, 6.244301, 10.65075], [-4.029735, 6.973587, 0.012861], [-4.060083, 8.592459, 2.182361], [-4.059364, 7.031624, 4.267388], [-4.061414, 8.593227, 6.399276], [-4.059169, 7.034997, 8.537001], [-4.069418, 8.597848, 10.620485], [2.764475, 0.00972, 0.012861], [2.688513, 1.567672, 2.126771], [2.699399, 0.006362, 4.267388], [2.696227, 1.567065, 6.39832], [2.696575, 0.004506, 8.537001], [2.689399, 1.571157, 10.673214], [1.35486, 2.387696, 0.007657], [1.347691, 3.918079, 2.146556], [1.346016, 2.348583, 4.265698], [1.346013, 3.909545, 6.398089], [1.346318, 2.350124, 8.528981], [1.34649, 3.918876, 10.650213], [-0.002511, 4.69259, 0.006612], [-0.004434, 6.250928, 2.13894], [-0.004829, 4.691223, 4.267726], [-0.004524, 6.25098, 6.398216], [-0.005762, 4.692266, 8.527873], [-0.005411, 6.251492, 10.659033], [-1.354097, 7.030157, 0.006622], [-1.345795, 8.59018, 2.148341], [-1.352996, 7.029521, 4.268507], [-1.358418, 8.593877, 6.400208], [-1.353229, 7.029656, 8.529278], [-1.347168, 8.589868, 10.65075], [5.398209, 0.001936, 0.007347], [5.404434, 1.569409, 2.143046], [5.404364, 0.008607, 4.271529], [5.402237, 1.570035, 6.398799], [5.40218, 0.00919, 8.526132], [5.400968, 1.569739, 10.655816], [4.055903, 2.351198, 0.007896], [4.052295, 3.908775, 2.141101], [4.048494, 2.346733, 4.267277], [4.051834, 3.909041, 6.398496], [4.047348, 2.347524, 8.529627], [4.051121, 3.909453, 10.657367], [2.693912, 4.693038, 0.00647], [2.691935, 6.246378, 2.146556], [2.700668, 4.689137, 4.271578], [2.698487, 6.252099, 6.398089], [2.699617, 4.689744, 8.524738], [2.690645, 6.247021, 10.650213], [1.346089, 7.028432, 0.006612], [1.345674, 8.590725, 2.140711], [1.346113, 7.031123, 4.267726], [1.346901, 8.593721, 6.397752], [1.344743, 7.03141, 8.527873], [1.341971, 8.591893, 10.656528], [8.106845, 0.001167, 0.006468], [8.119549, 1.560544, 2.119518], [8.110089, 0.005882, 4.264611], [8.108047, 1.567185, 6.39768], [8.105509, 0.007, 8.528769], [8.118199, 1.561324, 10.677019], [6.755181, 2.348263, 0.005895], [6.754314, 3.907471, 2.143046], [6.758347, 2.346435, 4.265986], [6.752674, 3.90906, 6.398799], [6.756774, 2.347343, 8.53138], [6.752296, 3.910308, 10.655816], [5.403, 4.684439, 0.007896], [5.397858, 6.260396, 2.126771], [5.403162, 4.693087, 4.267277], [5.402241, 6.254018, 6.39832], [5.401904, 4.693684, 8.529627], [5.395283, 6.257887, 10.673214], [4.02087, 7.005361, 0.007657], [4.059259, 8.601217, 2.149655], [4.050321, 7.032577, 4.265698], [4.049858, 8.592682, 6.397955], [4.049137, 7.031545, 8.528981], [4.040774, 8.602241, 10.634349]]}, "relaxed_by_dft_angstrom": {"symbols": ["F", "Ru", "Ru", "Ru", "Ru", "Ru", "Ru", "Ru", "Ru", "Ru", "Ru", "Ru", "Ru", "Ru", "Ru", "Ru", "Ru", "Ru", "Ru", "Ru", "Ru", "Ru", "Ru", "Ru", "Ru", "Ru", "Ru", "Ru", "Ru", "Ru", "Ru", "Ru", "Ru", "Ru", "Ru", "Ru", "Ru", "Ru", "Ru", "Ru", "Ru", "Ru", "Ru", "Ru", "Ru", "Ru", "Ru", "Ru", "Ru", "Ru", "Ru", "Ru", "Ru", "Ru", "Ru", "Ru", "Ru", "Ru", "Ru", "Ru", "Ru", "Ru", "Ru", "Ru", "Ru", "Ru", "Ru", "Ru", "Ru", "Ru", "Ru", "Ru", "Ru", "Ru", "Ru", "Ru", "Ru", "Ru", "Ru", "Ru", "Ru", "Ru", "Ru", "Ru", "Ru", "Ru", "Ru", "Ru", "Ru", "Ru", "Ru", "Ru", "Ru", "Ru", "Ru", "Ru"], "cell": [[10.8148, 0.0, 0.0], [-5.4074, 9.365892, 0.0], [0.0, 0.0, 12.7848]], "positions": [[0.485456, -0.275838, -0.218977], [-0.00958, 1.547537, 2.147861], [-0.006857, 0.0084, 4.266607], [-0.005868, 1.57005, 6.39806], [-0.010301, 0.010388, 8.521403], [-0.021898, 1.568399, 10.630933], [-1.354801, 2.346093, 0.008691], [-1.355738, 3.910615, 2.137625], [-1.352609, 2.346209, 4.261423], [-1.357021, 3.908977, 6.398688], [-1.355727, 2.349428, 8.535638], [-1.359149, 3.912658, 10.662035], [-2.707305, 4.694436, 0.00792], [-2.701608, 6.240077, 2.147126], [-2.708048, 4.686594, 4.273388], [-2.710839, 6.250868, 6.403433], [-2.709699, 4.689331, 8.527091], [-2.701558, 6.243061, 10.65465], [-4.030885, 6.972043, 0.015314], [-4.06067, 8.592797, 2.181747], [-4.058481, 7.033693, 4.265217], [-4.060344, 8.592609, 6.40163], [-4.058509, 7.034037, 8.540183], [-4.068062, 8.597065, 10.632156], [2.765237, 0.011489, 0.015314], [2.687522, 1.565969, 2.130962], [2.698048, 0.004562, 4.265217], [2.696077, 1.567569, 6.395414], [2.697737, 0.004414, 8.540183], [2.689586, 1.571105, 10.670284], [1.35354, 2.38602, 0.00914], [1.348971, 3.917181, 2.146751], [1.343162, 2.347771, 4.264116], [1.345113, 3.909431, 6.399561], [1.344658, 2.348855, 8.532533], [1.348251, 3.918071, 10.652756], [-0.002283, 4.690588, 0.007857], [-0.003793, 6.250558, 2.144674], [-0.005098, 4.688755, 4.267368], [-0.00418, 6.250782, 6.399193], [-0.005998, 4.689875, 8.529694], [-0.004912, 6.251204, 10.654943], [-1.350471, 7.028063, 0.009492], [-1.343624, 8.592176, 2.147126], [-1.356098, 7.031312, 4.270729], [-1.357584, 8.594774, 6.403433], [-1.356382, 7.031476, 8.530687], [-1.346182, 8.59064, 10.65465], [5.399492, 0.004038, 0.00792], [5.403374, 1.567999, 2.144212], [5.405913, 0.008602, 4.273388], [5.402028, 1.568199, 6.400093], [5.402717, 0.008663, 8.527091], [5.399936, 1.569302, 10.655631], [4.053547, 2.349312, 0.009116], [4.053279, 3.908207, 2.143848], [4.048811, 2.346789, 4.268577], [4.052548, 3.908629, 6.399039], [4.04719, 2.34844, 8.529697], [4.051224, 3.909393, 10.656184], [2.695534, 4.692101, 0.008338], [2.693353, 6.245719, 2.146751], [2.701432, 4.688696, 4.273823], [2.698135, 6.252935, 6.399561], [2.701535, 4.688637, 8.524817], [2.692223, 6.245898, 10.652756], [1.347936, 7.029236, 0.007857], [1.346685, 8.591348, 2.137625], [1.348116, 7.03259, 4.267368], [1.347462, 8.593279, 6.398688], [1.346696, 7.03281, 8.529694], [1.34321, 8.593281, 10.662035], [8.109469, 0.006907, 0.008691], [8.11606, 1.562559, 2.119856], [8.110465, 0.00495, 4.261423], [8.108161, 1.567119, 6.398004], [8.106118, 0.006041, 8.535638], [8.113902, 1.563805, 10.678927], [6.753814, 2.349052, 0.006754], [6.755005, 3.909094, 2.144212], [6.756855, 2.347297, 4.267809], [6.754159, 3.910159, 6.400093], [6.756039, 2.347768, 8.531109], [6.752158, 3.91142, 10.655631], [5.403455, 4.687422, 0.009116], [5.398838, 6.262106, 2.130962], [5.403272, 4.692785, 4.268577], [5.40173, 6.253897, 6.395414], [5.401032, 4.693363, 8.529697], [5.395422, 6.25775, 10.670284], [4.021662, 7.007343, 0.00914], [4.066249, 8.607081, 2.147861], [4.049597, 7.035455, 4.264116], [4.048609, 8.592609, 6.39806], [4.049406, 7.033617, 8.532533], [4.042023, 8.607317, 10.630933]]}}, {"cell": "clean Σ7(21-30) tilt boundary", "k_mesh": [4, 5, 2], "energy_eV": -518367.3519199305, "stress_GPa": [[-1.9468, 0.0, -0.1943], [0.0, -1.3993, 0.0], [-0.1943, 0.0, 0.2941]], "total_site_moment_bohr_magnetons": 0.0, "start_made_by": "relaxation in the learned potential PET-OMat", "start_angstrom": {"symbols": ["Ru", "Ru", "Ru", "Ru", "Ru", "Ru", "Ru", "Ru", "Ru", "Ru", "Ru", "Ru", "Ru", "Ru", "Ru", "Ru", "Ru", "Ru", "Ru", "Ru", "Ru", "Ru", "Ru", "Ru", "Ru", "Ru", "Ru", "Ru", "Ru", "Ru", "Ru", "Ru", "Ru", "Ru", "Ru", "Ru", "Ru", "Ru", "Ru", "Ru", "Ru", "Ru", "Ru", "Ru", "Ru", "Ru", "Ru", "Ru", "Ru", "Ru", "Ru", "Ru", "Ru", "Ru", "Ru", "Ru", "Ru", "Ru", "Ru", "Ru", "Ru", "Ru", "Ru", "Ru", "Ru", "Ru", "Ru", "Ru", "Ru", "Ru", "Ru", "Ru", "Ru", "Ru", "Ru", "Ru", "Ru", "Ru", "Ru", "Ru", "Ru", "Ru", "Ru", "Ru", "Ru", "Ru", "Ru", "Ru"], "cell": [[8.5232, 0.0, 0.0], [0.0, 7.153318, 0.0], [1.70464, 0.0, 19.963102]], "positions": [[2.776011, 2.467743, 15.39918], [4.81435, 0.773659, 15.719902], [2.808859, 4.809463, 16.422258], [4.910156, 3.308868, 16.615351], [2.728512, 0.270566, 17.133561], [4.891483, 5.930057, 17.470215], [2.756211, 2.788362, 18.078582], [4.881137, 1.284975, 18.338855], [2.767071, 5.379304, 18.95498], [4.892705, 3.832356, 19.229319], [2.755168, 0.773532, 19.828741], [3.191268, 6.391709, 0.158224], [1.053731, 3.332886, 0.757645], [3.179365, 1.785938, 1.031984], [1.065299, 5.880266, 1.648109], [3.190225, 4.376879, 1.908382], [1.054953, 1.235184, 2.516749], [3.217925, 6.894676, 2.853404], [1.03628, 3.856374, 3.371614], [3.137577, 2.355778, 3.564706], [1.132086, 6.391582, 4.267062], [3.170425, 4.697498, 4.587784], [1.891945, 6.044402, 14.569336], [4.115206, 4.350318, 14.248614], [1.859097, 1.232805, 13.546257], [4.0194, 6.885527, 13.353165], [1.939445, 3.847225, 12.834955], [4.038073, 2.353398, 12.4983], [1.911745, 6.365021, 11.889934], [4.048419, 4.861634, 11.62966], [1.900885, 1.802645, 11.013536], [4.036851, 0.255697, 10.739197], [1.912788, 4.350191, 10.139775], [4.033648, 2.81505, 9.847189], [1.909585, 6.909545, 9.247768], [4.045551, 5.362597, 8.973429], [1.898017, 2.303607, 8.357304], [4.034691, 0.800221, 8.097031], [1.908363, 4.811843, 7.488664], [4.006992, 3.318017, 7.15201], [1.927036, 0.279715, 6.6338], [4.087339, 5.932437, 6.440707], [1.83123, 2.814923, 5.738351], [4.054491, 1.120839, 5.417629], [7.037611, 2.467743, 15.39918], [9.07595, 0.773659, 15.719902], [7.070459, 4.809463, 16.422258], [9.171756, 3.308868, 16.615351], [6.990112, 0.270566, 17.133561], [9.153083, 5.930057, 17.470215], [7.017811, 2.788362, 18.078582], [9.142737, 1.284975, 18.338855], [7.028671, 5.379304, 18.95498], [9.154305, 3.832356, 19.229319], [7.016768, 0.773532, 19.828741], [7.452868, 6.391709, 0.158224], [5.315331, 3.332886, 0.757645], [7.440965, 1.785938, 1.031984], [5.326899, 5.880266, 1.648109], [7.451825, 4.376879, 1.908382], [5.316553, 1.235184, 2.516749], [7.479525, 6.894676, 2.853404], [5.29788, 3.856374, 3.371614], [7.399177, 2.355778, 3.564706], [5.393686, 6.391582, 4.267062], [7.432025, 4.697498, 4.587784], [6.153545, 6.044402, 14.569336], [8.376806, 4.350318, 14.248614], [6.120697, 1.232805, 13.546257], [8.281, 6.885527, 13.353165], [6.201045, 3.847225, 12.834955], [8.299673, 2.353398, 12.4983], [6.173345, 6.365021, 11.889934], [8.310019, 4.861634, 11.62966], [6.162485, 1.802645, 11.013536], [8.298451, 0.255697, 10.739197], [6.174388, 4.350191, 10.139775], [8.295248, 2.81505, 9.847189], [6.171185, 6.909545, 9.247768], [8.307151, 5.362597, 8.973429], [6.159617, 2.303607, 8.357304], [8.296291, 0.800221, 8.097031], [6.169963, 4.811843, 7.488664], [8.268592, 3.318017, 7.15201], [6.188636, 0.279715, 6.6338], [8.348939, 5.932437, 6.440707], [6.09283, 2.814923, 5.738351], [8.316091, 1.120839, 5.417629]]}, "relaxed_by_dft_angstrom": {"symbols": ["Ru", "Ru", "Ru", "Ru", "Ru", "Ru", "Ru", "Ru", "Ru", "Ru", "Ru", "Ru", "Ru", "Ru", "Ru", "Ru", "Ru", "Ru", "Ru", "Ru", "Ru", "Ru", "Ru", "Ru", "Ru", "Ru", "Ru", "Ru", "Ru", "Ru", "Ru", "Ru", "Ru", "Ru", "Ru", "Ru", "Ru", "Ru", "Ru", "Ru", "Ru", "Ru", "Ru", "Ru", "Ru", "Ru", "Ru", "Ru", "Ru", "Ru", "Ru", "Ru", "Ru", "Ru", "Ru", "Ru", "Ru", "Ru", "Ru", "Ru", "Ru", "Ru", "Ru", "Ru", "Ru", "Ru", "Ru", "Ru", "Ru", "Ru", "Ru", "Ru", "Ru", "Ru", "Ru", "Ru", "Ru", "Ru", "Ru", "Ru", "Ru", "Ru", "Ru", "Ru", "Ru", "Ru", "Ru", "Ru"], "cell": [[8.5232, 0.0, 0.0], [0.0, 7.153318, 0.0], [1.70464, 0.0, 19.963102]], "positions": [[2.792939, 2.470579, 15.385663], [4.820038, 0.774963, 15.722525], [2.79721, 4.809615, 16.422747], [4.915034, 3.316141, 16.624051], [2.727698, 0.266132, 17.116726], [4.895806, 5.927528, 17.459346], [2.752251, 2.7919, 18.072593], [4.882865, 1.288611, 18.333454], [2.772863, 5.387952, 18.953972], [4.893718, 3.840813, 19.221853], [2.755332, 0.76991, 19.826138], [3.191104, 6.395331, 0.160826], [1.052719, 3.324428, 0.765111], [3.173573, 1.777289, 1.032992], [1.063571, 5.87663, 1.65351], [3.194185, 4.373341, 1.914371], [1.05063, 1.237713, 2.527618], [3.218738, 6.89911, 2.870238], [1.031402, 3.849101, 3.362913], [3.149226, 2.355627, 3.564217], [1.126398, 6.390279, 4.264439], [3.153497, 4.694662, 4.601301], [1.875017, 6.047238, 14.582852], [4.109518, 4.351622, 14.24599], [1.870746, 1.232956, 13.545768], [4.014522, 6.8928, 13.344464], [1.940258, 3.842791, 12.851789], [4.03375, 2.350869, 12.509169], [1.915705, 6.368559, 11.895922], [4.046691, 4.86527, 11.635061], [1.895093, 1.811293, 11.014543], [4.035839, 0.264154, 10.746662], [1.912624, 4.346569, 10.142377], [4.033812, 2.818672, 9.844587], [1.910598, 6.901087, 9.240302], [4.051343, 5.353948, 8.972421], [1.899745, 2.299971, 8.351903], [4.030731, 0.796682, 8.091042], [1.912686, 4.814372, 7.477795], [4.006178, 3.322451, 7.135175], [1.931914, 0.272442, 6.6425], [4.07569, 5.932286, 6.441196], [1.836918, 2.81362, 5.740974], [4.071419, 1.118003, 5.404112], [7.054539, 2.470579, 15.385663], [9.081638, 0.774963, 15.722525], [7.05881, 4.809615, 16.422747], [9.176634, 3.316141, 16.624051], [6.989298, 0.266132, 17.116726], [9.157406, 5.927528, 17.459346], [7.013851, 2.7919, 18.072593], [9.144465, 1.288611, 18.333454], [7.034463, 5.387952, 18.953972], [9.155318, 3.840813, 19.221853], [7.016932, 0.76991, 19.826138], [7.452704, 6.395331, 0.160826], [5.314319, 3.324428, 0.765111], [7.435173, 1.777289, 1.032992], [5.325171, 5.87663, 1.65351], [7.455785, 4.373341, 1.914371], [5.31223, 1.237713, 2.527618], [7.480338, 6.89911, 2.870238], [5.293002, 3.849101, 3.362913], [7.410826, 2.355627, 3.564217], [5.387998, 6.390279, 4.264439], [7.415097, 4.694662, 4.601301], [6.136617, 6.047238, 14.582852], [8.371118, 4.351622, 14.24599], [6.132346, 1.232956, 13.545768], [8.276122, 6.8928, 13.344464], [6.201858, 3.842791, 12.851789], [8.29535, 2.350869, 12.509169], [6.177305, 6.368559, 11.895922], [8.308291, 4.86527, 11.635061], [6.156693, 1.811293, 11.014543], [8.297439, 0.264154, 10.746662], [6.174224, 4.346569, 10.142377], [8.295412, 2.818672, 9.844587], [6.172198, 6.901087, 9.240302], [8.312943, 5.353948, 8.972421], [6.161345, 2.299971, 8.351903], [8.292331, 0.796682, 8.091042], [6.174286, 4.814372, 7.477795], [8.267778, 3.322451, 7.135175], [6.193514, 0.272442, 6.6425], [8.33729, 5.932286, 6.441196], [6.098518, 2.81362, 5.740974], [8.333019, 1.118003, 5.404112]]}}, {"cell": "Σ7(21-30) tilt boundary with one F", "site": "in place of one Ru, 0.8 Å from site 2, 3 neighbours at 2.22–2.29 Å and the next at 2.65", "energy_from_the_grain_eV": -2.029, "k_mesh": [4, 5, 2], "energy_eV": -513283.58159305947, "stress_GPa": [[-1.4976, 0.0319, -0.6132], [0.0319, -0.942, 0.0543], [-0.6132, 0.0543, 0.548]], "total_site_moment_bohr_magnetons": 0.0, "start_made_by": "relaxation in the learned potential PET-OMat", "start_angstrom": {"symbols": ["Ru", "Ru", "Ru", "Ru", "Ru", "Ru", "Ru", "Ru", "Ru", "Ru", "Ru", "Ru", "Ru", "Ru", "Ru", "Ru", "Ru", "Ru", "Ru", "Ru", "Ru", "Ru", "Ru", "Ru", "Ru", "Ru", "Ru", "Ru", "Ru", "Ru", "Ru", "Ru", "Ru", "Ru", "Ru", "Ru", "Ru", "Ru", "Ru", "Ru", "Ru", "Ru", "F", "Ru", "Ru", "Ru", "Ru", "Ru", "Ru", "Ru", "Ru", "Ru", "Ru", "Ru", "Ru", "Ru", "Ru", "Ru", "Ru", "Ru", "Ru", "Ru", "Ru", "Ru", "Ru", "Ru", "Ru", "Ru", "Ru", "Ru", "Ru", "Ru", "Ru", "Ru", "Ru", "Ru", "Ru", "Ru", "Ru", "Ru", "Ru", "Ru", "Ru", "Ru", "Ru", "Ru", "Ru", "Ru"], "cell": [[8.5232, 0.0, 0.0], [0.0, 7.153318, 0.0], [1.70464, 0.0, 19.963102]], "positions": [[2.784311, 2.478834, 15.402348], [4.819092, 0.77609, 15.727784], [2.790071, 4.816171, 16.433814], [4.905659, 3.321157, 16.641744], [2.719968, 0.275663, 17.130927], [4.885012, 5.934781, 17.475484], [2.740249, 2.798086, 18.089669], [4.869912, 1.295657, 18.352608], [2.756454, 5.39579, 18.967651], [4.876044, 3.84896, 19.239215], [2.742091, 0.783161, 19.838952], [3.169773, 6.399532, 0.18055], [1.032672, 3.334275, 0.787255], [3.159799, 1.793966, 1.068717], [1.037937, 5.872074, 1.678753], [3.173907, 4.372204, 1.925218], [1.036351, 1.252006, 2.53122], [3.195834, 6.900594, 2.879375], [1.004822, 3.870387, 3.379036], [3.106275, 2.362469, 3.658638], [1.11337, 6.410907, 4.273247], [3.146127, 4.76846, 4.612055], [1.901365, 6.053465, 14.58384], [4.129289, 4.346857, 14.259989], [1.897896, 1.236618, 13.548776], [4.042276, 6.894678, 13.347524], [1.969093, 3.843894, 12.858997], [4.064326, 2.349586, 12.507293], [1.948887, 6.369168, 11.899564], [4.082126, 4.862218, 11.646889], [1.930678, 1.815693, 10.995689], [4.072392, 0.261274, 10.746584], [1.948739, 4.343127, 10.154611], [4.076821, 2.817153, 9.846829], [1.950606, 6.874138, 9.239595], [4.104759, 5.346338, 8.994059], [1.943501, 2.292533, 8.37191], [4.05885, 0.800999, 8.078984], [1.964921, 4.868404, 7.507563], [4.018157, 3.325628, 7.13534], [1.965438, 0.245744, 6.642331], [4.127376, 5.891081, 6.467947], [1.197173, 2.888535, 5.395496], [4.101953, 1.095313, 5.370324], [7.04565, 2.478493, 15.403367], [9.080917, 0.775811, 15.726481], [7.051795, 4.815919, 16.432541], [9.168189, 3.32077, 16.639604], [6.980178, 0.275245, 17.130965], [9.146925, 5.935042, 17.474181], [7.000401, 2.798483, 18.088162], [9.130279, 1.295096, 18.347077], [7.018735, 5.394962, 18.965527], [9.140535, 3.848757, 19.234891], [6.995983, 0.775812, 19.843213], [7.436995, 6.4047, 0.175808], [5.293259, 3.331907, 0.777364], [7.413334, 1.786403, 1.046286], [5.304325, 5.878936, 1.661804], [7.423548, 4.377804, 1.925695], [5.28017, 1.247101, 2.555583], [7.451847, 6.920901, 2.882545], [5.253958, 3.838687, 3.373232], [7.381311, 2.363771, 3.572073], [5.354345, 6.373076, 4.265606], [7.363235, 4.724858, 4.599569], [6.162432, 6.053893, 14.585375], [8.392813, 4.34516, 14.258718], [6.161863, 1.236805, 13.551225], [8.305072, 6.892548, 13.347362], [6.23099, 3.842221, 12.862836], [8.328837, 2.349543, 12.504127], [6.20956, 6.368146, 11.901461], [8.340897, 4.862315, 11.644412], [6.193166, 1.804574, 11.014386], [8.332383, 0.257653, 10.747338], [6.210168, 4.339517, 10.156574], [8.329564, 2.817939, 9.840155], [6.207182, 6.900343, 9.241061], [8.341428, 5.346958, 8.985033], [6.212541, 2.296078, 8.33737], [8.344898, 0.791292, 8.090595], [6.226572, 4.787131, 7.484268], [8.336467, 3.311566, 7.106904], [6.230403, 0.252361, 6.637109], [8.363799, 5.908431, 6.453982], [6.097084, 2.803755, 5.746415], [8.312548, 1.088931, 5.442948]]}, "relaxed_by_dft_angstrom": {"symbols": ["Ru", "Ru", "Ru", "Ru", "Ru", "Ru", "Ru", "Ru", "Ru", "Ru", "Ru", "Ru", "Ru", "Ru", "Ru", "Ru", "Ru", "Ru", "Ru", "Ru", "Ru", "Ru", "Ru", "Ru", "Ru", "Ru", "Ru", "Ru", "Ru", "Ru", "Ru", "Ru", "Ru", "Ru", "Ru", "Ru", "Ru", "Ru", "Ru", "Ru", "Ru", "Ru", "F", "Ru", "Ru", "Ru", "Ru", "Ru", "Ru", "Ru", "Ru", "Ru", "Ru", "Ru", "Ru", "Ru", "Ru", "Ru", "Ru", "Ru", "Ru", "Ru", "Ru", "Ru", "Ru", "Ru", "Ru", "Ru", "Ru", "Ru", "Ru", "Ru", "Ru", "Ru", "Ru", "Ru", "Ru", "Ru", "Ru", "Ru", "Ru", "Ru", "Ru", "Ru", "Ru", "Ru", "Ru", "Ru"], "cell": [[8.5232, 0.0, 0.0], [0.0, 7.153318, 0.0], [1.70464, 0.0, 19.963102]], "positions": [[2.782398, 2.475329, 15.406279], [4.822475, 0.772734, 15.729825], [2.787993, 4.814011, 16.434783], [4.906043, 3.317942, 16.642762], [2.721924, 0.273977, 17.130926], [4.885461, 5.932707, 17.475408], [2.740819, 2.795803, 18.090288], [4.871686, 1.293131, 18.348781], [2.759296, 5.39316, 18.967306], [4.874556, 3.847043, 19.241193], [2.741712, 0.77942, 19.833339], [3.175738, 6.395559, 0.179587], [1.034704, 3.330512, 0.784089], [3.160884, 1.792005, 1.065662], [1.037177, 5.869139, 1.671497], [3.16759, 4.37239, 1.934671], [1.047771, 1.247329, 2.511844], [3.19297, 6.893946, 2.866506], [1.002427, 3.864269, 3.386512], [3.099697, 2.350169, 3.648626], [1.127483, 6.417923, 4.268994], [3.154095, 4.757331, 4.625977], [1.904738, 6.053675, 14.581973], [4.131103, 4.346392, 14.261253], [1.896119, 1.239729, 13.548695], [4.043121, 6.895094, 13.34783], [1.96893, 3.845571, 12.86176], [4.06446, 2.352519, 12.509921], [1.949572, 6.371332, 11.900488], [4.0796, 4.865817, 11.650202], [1.926479, 1.817368, 10.997331], [4.073507, 0.262531, 10.743349], [1.94968, 4.344926, 10.151736], [4.072491, 2.816901, 9.84562], [1.946257, 6.883612, 9.23125], [4.106335, 5.357223, 8.995763], [1.943944, 2.306729, 8.386225], [4.05474, 0.813988, 8.081177], [1.963979, 4.86608, 7.513629], [4.01708, 3.328831, 7.140059], [1.958537, 0.2723, 6.635307], [4.128863, 5.909101, 6.467932], [1.157519, 2.886892, 5.368233], [4.111238, 1.112994, 5.387832], [7.042137, 2.477182, 15.406434], [9.08212, 0.772145, 15.727098], [7.05048, 4.815017, 16.433284], [9.165161, 3.318049, 16.638867], [6.983757, 0.272726, 17.134282], [9.14704, 5.93211, 17.47536], [7.001328, 2.796087, 18.092708], [9.1305, 1.292593, 18.343306], [7.020268, 5.390605, 18.967417], [9.139621, 3.844807, 19.234224], [6.997658, 0.770975, 19.842884], [7.439027, 6.401776, 0.175952], [5.291458, 3.327135, 0.779528], [7.412551, 1.786243, 1.046035], [5.29964, 5.868667, 1.661679], [7.429026, 4.380267, 1.922201], [5.28305, 1.242517, 2.560856], [7.455097, 6.919097, 2.87436], [5.258013, 3.83161, 3.376831], [7.392982, 2.363425, 3.567582], [5.348812, 6.369406, 4.272465], [7.376585, 4.733049, 4.581701], [6.164426, 6.053884, 14.584358], [8.392809, 4.342021, 14.257638], [6.163765, 1.236394, 13.550259], [8.307431, 6.890094, 13.347536], [6.230016, 3.843061, 12.863457], [8.328869, 2.351922, 12.500847], [6.210109, 6.366141, 11.900931], [8.340127, 4.865392, 11.645285], [6.189977, 1.807173, 11.01633], [8.332585, 0.259046, 10.747916], [6.211134, 4.340476, 10.156803], [8.331236, 2.816946, 9.841094], [6.203466, 6.906427, 9.243431], [8.344876, 5.347508, 8.982172], [6.217923, 2.293622, 8.337517], [8.336691, 0.793432, 8.102703], [6.218503, 4.792114, 7.492465], [8.338842, 3.306626, 7.112689], [6.227736, 0.260654, 6.647065], [8.374596, 5.895915, 6.450104], [6.105935, 2.816984, 5.745055], [8.288375, 1.076606, 5.442494]]}}, {"cell": "Σ7(21-30) tilt boundary with one F", "site": "in place of one Ru, 0.7 Å from site 3, 4 neighbours at 2.16–2.48 Å and the next at 2.75", "energy_from_the_grain_eV": -2.009, "k_mesh": [4, 5, 2], "energy_eV": -513283.5620088782, "stress_GPa": [[-1.3082, 0.097, 0.11], [0.097, -0.5753, 0.849], [0.11, 0.849, 0.4067]], "total_site_moment_bohr_magnetons": 0.0, "start_made_by": "relaxation in the learned potential PET-OMat", "start_angstrom": {"symbols": ["Ru", "Ru", "Ru", "Ru", "Ru", "Ru", "Ru", "Ru", "Ru", "Ru", "Ru", "Ru", "Ru", "Ru", "Ru", "Ru", "Ru", "Ru", "Ru", "Ru", "Ru", "Ru", "Ru", "Ru", "Ru", "Ru", "Ru", "Ru", "Ru", "Ru", "Ru", "Ru", "Ru", "Ru", "Ru", "Ru", "Ru", "Ru", "Ru", "Ru", "Ru", "Ru", "Ru", "Ru", "Ru", "Ru", "Ru", "Ru", "Ru", "Ru", "Ru", "Ru", "Ru", "Ru", "Ru", "Ru", "Ru", "Ru", "Ru", "Ru", "Ru", "Ru", "Ru", "Ru", "Ru", "F", "Ru", "Ru", "Ru", "Ru", "Ru", "Ru", "Ru", "Ru", "Ru", "Ru", "Ru", "Ru", "Ru", "Ru", "Ru", "Ru", "Ru", "Ru", "Ru", "Ru", "Ru", "Ru"], "cell": [[8.5232, 0.0, 0.0], [0.0, 7.153318, 0.0], [1.70464, 0.0, 19.963102]], "positions": [[2.785322, 2.484695, 15.395153], [4.826817, 0.790328, 15.721137], [2.809215, 4.834569, 16.429434], [4.917016, 3.341066, 16.633231], [2.734044, 0.296548, 17.126297], [4.903742, 5.957166, 17.468249], [2.755144, 2.827154, 18.085147], [4.888892, 1.322876, 18.337811], [2.780722, 5.423003, 18.962409], [4.897785, 3.876564, 19.231727], [2.767405, 0.807196, 19.829906], [3.2006, 6.430324, 0.169103], [1.064467, 3.36318, 0.783586], [3.18249, 1.812842, 1.04025], [1.063754, 5.92747, 1.658524], [3.190913, 4.415447, 1.937013], [1.071941, 1.29029, 2.530149], [3.259796, 6.939494, 2.896823], [1.014361, 3.941946, 3.407004], [3.144143, 2.400993, 3.574964], [1.182342, 6.435661, 4.24146], [3.155935, 4.712076, 4.62527], [1.868869, 6.029324, 14.584443], [4.111801, 4.334169, 14.243138], [1.882471, 1.208626, 13.550191], [4.01493, 6.868526, 13.346129], [1.940905, 3.812208, 12.851747], [4.038141, 2.32013, 12.511338], [1.915824, 6.337235, 11.894764], [4.04758, 4.830831, 11.636739], [1.897234, 1.773223, 11.014582], [4.039088, 0.228281, 10.74624], [1.91153, 4.304253, 10.138375], [4.032821, 2.781383, 9.844813], [1.910844, 6.858129, 9.240769], [4.039794, 5.313905, 8.982715], [1.903994, 2.243897, 8.345117], [4.026208, 0.755946, 8.084451], [1.90857, 4.774041, 7.455772], [4.016143, 3.282168, 7.122157], [1.914567, 0.194817, 6.637608], [4.119667, 5.89522, 6.460999], [1.830913, 2.781836, 5.739995], [4.051702, 1.092361, 5.405385], [7.048761, 2.485169, 15.39435], [9.088329, 0.790452, 15.72181], [7.072354, 4.833955, 16.428706], [9.17927, 3.343014, 16.634807], [6.996156, 0.295708, 17.127139], [9.165687, 5.957219, 17.465343], [7.020566, 2.82566, 18.082741], [9.151242, 1.325332, 18.343366], [7.039944, 5.42073, 18.960083], [9.162936, 3.880371, 19.249983], [7.020059, 0.80681, 19.831656], [7.458817, 6.439426, 0.15804], [5.31371, 3.358973, 0.771628], [7.442455, 1.809545, 1.048037], [5.341207, 5.904504, 1.66279], [7.459559, 4.414726, 1.900746], [5.307737, 1.294397, 2.540291], [7.494911, 7.018148, 2.842619], [5.284187, 3.885075, 3.354752], [7.429071, 2.433124, 3.59042], [5.418215, 6.412843, 4.259204], [6.975348, 5.054888, 4.907868], [6.131234, 6.029266, 14.58513], [8.375614, 4.333448, 14.24137], [6.144277, 1.208295, 13.550115], [8.276692, 6.867295, 13.342773], [6.205424, 3.811882, 12.855718], [8.300006, 2.317981, 12.510513], [6.179697, 6.336082, 11.896321], [8.311566, 4.830322, 11.627532], [6.159116, 1.777746, 11.014146], [8.297734, 0.227929, 10.740362], [6.177319, 4.30808, 10.146723], [8.30123, 2.768493, 9.83914], [6.175861, 6.851831, 9.233112], [8.322033, 5.311309, 8.951013], [6.163756, 2.245725, 8.361405], [8.299082, 0.709839, 8.05919], [6.17449, 4.756128, 7.541128], [8.270436, 3.2592, 7.179116], [6.187608, 0.270471, 6.637446], [8.292026, 5.830527, 6.353398], [6.170273, 2.732595, 5.683864], [8.342472, 1.077465, 5.387536]]}, "relaxed_by_dft_angstrom": {"symbols": ["Ru", "Ru", "Ru", "Ru", "Ru", "Ru", "Ru", "Ru", "Ru", "Ru", "Ru", "Ru", "Ru", "Ru", "Ru", "Ru", "Ru", "Ru", "Ru", "Ru", "Ru", "Ru", "Ru", "Ru", "Ru", "Ru", "Ru", "Ru", "Ru", "Ru", "Ru", "Ru", "Ru", "Ru", "Ru", "Ru", "Ru", "Ru", "Ru", "Ru", "Ru", "Ru", "Ru", "Ru", "Ru", "Ru", "Ru", "Ru", "Ru", "Ru", "Ru", "Ru", "Ru", "Ru", "Ru", "Ru", "Ru", "Ru", "Ru", "Ru", "Ru", "Ru", "Ru", "Ru", "Ru", "F", "Ru", "Ru", "Ru", "Ru", "Ru", "Ru", "Ru", "Ru", "Ru", "Ru", "Ru", "Ru", "Ru", "Ru", "Ru", "Ru", "Ru", "Ru", "Ru", "Ru", "Ru", "Ru"], "cell": [[8.5232, 0.0, 0.0], [0.0, 7.153318, 0.0], [1.70464, 0.0, 19.963102]], "positions": [[2.785249, 2.484727, 15.397055], [4.831375, 0.789787, 15.721933], [2.823576, 4.83745, 16.429914], [4.921142, 3.341276, 16.627518], [2.741649, 0.298398, 17.12889], [4.91092, 5.958869, 17.467547], [2.76322, 2.830446, 18.084874], [4.897022, 1.327411, 18.332392], [2.792069, 5.424454, 18.961102], [4.911681, 3.876802, 19.231453], [2.781312, 0.807846, 19.826933], [3.211444, 6.432357, 0.164159], [1.080353, 3.368101, 0.7825], [3.189743, 1.819537, 1.042605], [1.077713, 5.925965, 1.652994], [3.203233, 4.426911, 1.927954], [1.085144, 1.284088, 2.53778], [3.266844, 6.937857, 2.909326], [1.030966, 3.930336, 3.393877], [3.178534, 2.408201, 3.582101], [1.166691, 6.419537, 4.230544], [3.16021, 4.722588, 4.619717], [1.861762, 6.024303, 14.588266], [4.109758, 4.33012, 14.239263], [1.883142, 1.203578, 13.552062], [4.01145, 6.864002, 13.348541], [1.936711, 3.811238, 12.852582], [4.032606, 2.320699, 12.509925], [1.910527, 6.334455, 11.896614], [4.040985, 4.83191, 11.638011], [1.886584, 1.770638, 11.019351], [4.034107, 0.229808, 10.749377], [1.904605, 4.303462, 10.139322], [4.021795, 2.77929, 9.847336], [1.90474, 6.855919, 9.246341], [4.030754, 5.31541, 8.988316], [1.893908, 2.242537, 8.345041], [4.010792, 0.75645, 8.085795], [1.90005, 4.766802, 7.454284], [4.001355, 3.28252, 7.129326], [1.895918, 0.191478, 6.635424], [4.117174, 5.890812, 6.465451], [1.82201, 2.777661, 5.734635], [4.033085, 1.09564, 5.430131], [7.051833, 2.483139, 15.392482], [9.095663, 0.796283, 15.719849], [7.079492, 4.836044, 16.426852], [9.184542, 3.345118, 16.627234], [7.002561, 0.29792, 17.127672], [9.171964, 5.959296, 17.451855], [7.02784, 2.828816, 18.079237], [9.158913, 1.328716, 18.339884], [7.048396, 5.424058, 18.956093], [9.176476, 3.885464, 19.242325], [7.027031, 0.809142, 19.823522], [7.470274, 6.438702, 0.151095], [5.335399, 3.36584, 0.771499], [7.453807, 1.819111, 1.04037], [5.345442, 5.910971, 1.65058], [7.474031, 4.415483, 1.882564], [5.330762, 1.297248, 2.515551], [7.495113, 7.004412, 2.813788], [5.295473, 3.901082, 3.358644], [7.437691, 2.423455, 3.581967], [5.437144, 6.446015, 4.259148], [6.898784, 4.950718, 4.932871], [6.129533, 6.02636, 14.585015], [8.375314, 4.332843, 14.238182], [6.136246, 1.207292, 13.552592], [8.273588, 6.868814, 13.342828], [6.202514, 3.81246, 12.863706], [8.294819, 2.317205, 12.518943], [6.175937, 6.338048, 11.89764], [8.302229, 4.831529, 11.630576], [6.151137, 1.775983, 11.018296], [8.294022, 0.226784, 10.742614], [6.167837, 4.307206, 10.150134], [8.294683, 2.768041, 9.843093], [6.163591, 6.853039, 9.236759], [8.31554, 5.313077, 8.953944], [6.156675, 2.245868, 8.366205], [8.288502, 0.711162, 8.058409], [6.160672, 4.753705, 7.570434], [8.269987, 3.261573, 7.21024], [6.181445, 0.278623, 6.637419], [8.274602, 5.82377, 6.348453], [6.165499, 2.774299, 5.682747], [8.321999, 1.076985, 5.393675]]}}, {"cell": "Σ7(21-30) tilt boundary with one F", "site": "in place of one Ru, 0.8 Å from site 1, 4 neighbours at 2.14–2.38 Å and the next at 2.68", "energy_from_the_grain_eV": -1.966, "k_mesh": [4, 5, 2], "energy_eV": -513283.51007809426, "stress_GPa": [[-1.1517, 0.0363, 0.41], [0.0363, -0.7885, -0.7251], [0.41, -0.7251, 1.2465]], "total_site_moment_bohr_magnetons": 0.0, "start_made_by": "relaxation in the learned potential PET-OMat", "start_angstrom": {"symbols": ["Ru", "Ru", "F", "Ru", "Ru", "Ru", "Ru", "Ru", "Ru", "Ru", "Ru", "Ru", "Ru", "Ru", "Ru", "Ru", "Ru", "Ru", "Ru", "Ru", "Ru", "Ru", "Ru", "Ru", "Ru", "Ru", "Ru", "Ru", "Ru", "Ru", "Ru", "Ru", "Ru", "Ru", "Ru", "Ru", "Ru", "Ru", "Ru", "Ru", "Ru", "Ru", "Ru", "Ru", "Ru", "Ru", "Ru", "Ru", "Ru", "Ru", "Ru", "Ru", "Ru", "Ru", "Ru", "Ru", "Ru", "Ru", "Ru", "Ru", "Ru", "Ru", "Ru", "Ru", "Ru", "Ru", "Ru", "Ru", "Ru", "Ru", "Ru", "Ru", "Ru", "Ru", "Ru", "Ru", "Ru", "Ru", "Ru", "Ru", "Ru", "Ru", "Ru", "Ru", "Ru", "Ru", "Ru", "Ru"], "cell": [[8.5232, 0.0, 0.0], [0.0, 7.153318, 0.0], [1.70464, 0.0, 19.963102]], "positions": [[2.731396, 2.597137, 15.371853], [4.794469, 0.807709, 15.720806], [3.310513, 5.172545, 16.07822], [4.916475, 3.304577, 16.63041], [2.686621, 0.347585, 17.118208], [4.862583, 5.947012, 17.436165], [2.732576, 2.805766, 18.066229], [4.867451, 1.310403, 18.340076], [2.737643, 5.413682, 18.944062], [4.854313, 3.862938, 19.198833], [2.730589, 0.809246, 19.805552], [3.168577, 6.417251, 0.148417], [1.031319, 3.345026, 0.755786], [3.153857, 1.796537, 1.03335], [1.04196, 5.891227, 1.612788], [3.174272, 4.387555, 1.910468], [1.033978, 1.255127, 2.52331], [3.196686, 6.913582, 2.857223], [1.015463, 3.864522, 3.360235], [3.135419, 2.366748, 3.571729], [1.114436, 6.40115, 4.253294], [3.134727, 4.707987, 4.603128], [1.81281, 6.038585, 14.729424], [4.163878, 4.305591, 14.253208], [1.930619, 1.178638, 13.61513], [4.017663, 6.840863, 13.38203], [1.957102, 3.803689, 12.893955], [4.049947, 2.317787, 12.521057], [1.926549, 6.326749, 11.931843], [4.054262, 4.825945, 11.653915], [1.906432, 1.778865, 11.061013], [4.044126, 0.230834, 10.773478], [1.92403, 4.31741, 10.160666], [4.04153, 2.787947, 9.864479], [1.918926, 6.874753, 9.271182], [4.060326, 5.328882, 8.992148], [1.90769, 2.271594, 8.371987], [4.035125, 0.769727, 8.109736], [1.919962, 4.793899, 7.50188], [4.011534, 3.300322, 7.156674], [1.93235, 0.251891, 6.655361], [4.080828, 5.91192, 6.45018], [1.838254, 2.805552, 5.753508], [4.064639, 1.111463, 5.416923], [7.050299, 2.484363, 15.387737], [9.035335, 0.786731, 15.749272], [7.032049, 4.820146, 16.423351], [9.175351, 3.379423, 16.621065], [6.954055, 0.276598, 17.126438], [9.145893, 5.952779, 17.418239], [6.998531, 2.815937, 18.071403], [9.106185, 1.321629, 18.336106], [7.000472, 5.41454, 18.936888], [9.143995, 3.873289, 19.204382], [6.998321, 0.791878, 19.83235], [7.426203, 6.422426, 0.152784], [5.293156, 3.347862, 0.758119], [7.412831, 1.802449, 1.035344], [5.303783, 5.890419, 1.646869], [7.434059, 4.389066, 1.911273], [5.296014, 1.254806, 2.53151], [7.465988, 6.91455, 2.858385], [5.276219, 3.85935, 3.364978], [7.403631, 2.368783, 3.572795], [5.374364, 6.400855, 4.258122], [7.398137, 4.710119, 4.603924], [6.150245, 6.051125, 14.588813], [8.380829, 4.344966, 14.263215], [6.14003, 1.2098, 13.558011], [8.309784, 6.87351, 13.37343], [6.209284, 3.813897, 12.868136], [8.315854, 2.316892, 12.554712], [6.192315, 6.340646, 11.917167], [8.325888, 4.82887, 11.654313], [6.170706, 1.782909, 11.03266], [8.312623, 0.236308, 10.77575], [6.185001, 4.318709, 10.159447], [8.309002, 2.790518, 9.869116], [6.18175, 6.875992, 9.258955], [8.321255, 5.330505, 8.992137], [6.169544, 2.272524, 8.367663], [8.300665, 0.770511, 8.10905], [6.18082, 4.793575, 7.495777], [8.274204, 3.300595, 7.16106], [6.194493, 0.251959, 6.654532], [8.345635, 5.910519, 6.451131], [6.103164, 2.80383, 5.752159], [8.327044, 1.108996, 5.417147]]}, "relaxed_by_dft_angstrom": {"symbols": ["Ru", "Ru", "F", "Ru", "Ru", "Ru", "Ru", "Ru", "Ru", "Ru", "Ru", "Ru", "Ru", "Ru", "Ru", "Ru", "Ru", "Ru", "Ru", "Ru", "Ru", "Ru", "Ru", "Ru", "Ru", "Ru", "Ru", "Ru", "Ru", "Ru", "Ru", "Ru", "Ru", "Ru", "Ru", "Ru", "Ru", "Ru", "Ru", "Ru", "Ru", "Ru", "Ru", "Ru", "Ru", "Ru", "Ru", "Ru", "Ru", "Ru", "Ru", "Ru", "Ru", "Ru", "Ru", "Ru", "Ru", "Ru", "Ru", "Ru", "Ru", "Ru", "Ru", "Ru", "Ru", "Ru", "Ru", "Ru", "Ru", "Ru", "Ru", "Ru", "Ru", "Ru", "Ru", "Ru", "Ru", "Ru", "Ru", "Ru", "Ru", "Ru", "Ru", "Ru", "Ru", "Ru", "Ru", "Ru"], "cell": [[8.5232, 0.0, 0.0], [0.0, 7.153318, 0.0], [1.70464, 0.0, 19.963102]], "positions": [[2.679562, 2.597448, 15.383183], [4.787854, 0.80035, 15.714343], [3.506392, 5.035291, 16.121831], [4.873652, 3.309695, 16.623407], [2.671257, 0.356185, 17.134074], [4.847616, 5.990213, 17.493137], [2.709003, 2.812556, 18.08479], [4.841262, 1.314414, 18.333623], [2.713814, 5.419153, 18.957964], [4.845132, 3.880962, 19.213131], [2.712384, 0.823167, 19.810331], [3.152699, 6.431117, 0.16272], [1.021334, 3.359447, 0.758736], [3.137175, 1.810923, 1.040118], [1.024708, 5.899504, 1.613095], [3.161783, 4.400244, 1.914274], [1.016245, 1.2668, 2.537356], [3.18399, 6.924762, 2.872124], [1.00238, 3.870385, 3.366825], [3.129393, 2.380788, 3.574481], [1.10234, 6.405044, 4.249066], [3.11847, 4.720364, 4.610937], [1.826918, 6.025993, 14.760046], [4.157694, 4.305728, 14.213295], [1.940541, 1.169156, 13.622533], [4.021518, 6.835944, 13.385236], [1.964831, 3.801204, 12.863274], [4.064921, 2.302796, 12.508177], [1.937915, 6.319644, 11.915064], [4.068845, 4.814148, 11.650762], [1.920691, 1.762487, 11.060922], [4.064859, 0.218447, 10.764984], [1.938264, 4.308869, 10.155242], [4.054146, 2.777876, 9.858481], [1.935122, 6.867309, 9.267726], [4.072289, 5.321241, 8.985542], [1.917585, 2.262262, 8.367653], [4.045533, 0.760711, 8.105027], [1.929259, 4.787318, 7.488873], [4.019944, 3.293328, 7.152876], [1.939361, 0.243637, 6.648996], [4.103469, 5.905539, 6.451041], [1.843884, 2.795964, 5.751301], [4.062329, 1.110211, 5.416677], [7.016883, 2.503231, 15.39579], [9.037914, 0.800333, 15.748999], [7.002935, 4.847009, 16.419296], [9.14617, 3.40421, 16.631085], [6.953778, 0.302027, 17.12607], [9.133218, 5.956407, 17.418418], [6.969083, 2.835083, 18.071637], [9.086541, 1.333584, 18.335882], [6.988242, 5.432142, 18.943311], [9.12118, 3.875208, 19.217595], [6.983951, 0.803964, 19.832771], [7.41108, 6.434718, 0.161784], [5.278149, 3.357286, 0.761457], [7.393548, 1.819713, 1.036846], [5.286151, 5.89922, 1.651638], [7.418332, 4.400401, 1.91298], [5.280678, 1.266705, 2.534663], [7.453592, 6.92131, 2.861647], [5.261799, 3.869202, 3.369843], [7.387614, 2.37895, 3.573893], [5.367059, 6.408364, 4.253391], [7.383366, 4.71952, 4.606707], [6.16892, 6.03416, 14.551654], [8.408363, 4.321546, 14.255496], [6.163626, 1.203438, 13.551323], [8.330386, 6.850963, 13.376036], [6.230434, 3.8095, 12.86534], [8.331731, 2.311046, 12.536035], [6.212218, 6.33127, 11.901602], [8.338999, 4.82174, 11.640268], [6.181714, 1.770336, 11.028158], [8.332815, 0.227662, 10.76955], [6.198765, 4.308178, 10.151638], [8.320891, 2.779679, 9.863482], [6.197507, 6.867895, 9.252369], [8.333455, 5.321494, 8.988642], [6.180299, 2.266378, 8.362286], [8.311113, 0.761664, 8.103363], [6.192949, 4.787502, 7.49039], [8.283236, 3.296511, 7.160235], [6.200212, 0.249627, 6.646708], [8.361204, 5.905619, 6.449492], [6.110104, 2.797988, 5.75091], [8.330339, 1.111965, 5.41168]]}}, {"cell": "Σ7(21-30) tilt boundary with one F", "site": "interstitial, 5 neighbours at 2.09–2.30 Å and the next at 2.75", "energy_from_the_grain_eV": -1.568, "k_mesh": [4, 5, 2], "energy_eV": -519173.730890595, "stress_GPa": [[-3.7349, -0.3632, -0.7667], [-0.3632, -2.944, -0.979], [-0.7667, -0.979, -2.8303]], "total_site_moment_bohr_magnetons": 0.0, "start_made_by": "relaxation in the learned potential PET-OMat", "start_angstrom": {"symbols": ["Ru", "Ru", "Ru", "Ru", "Ru", "Ru", "Ru", "Ru", "Ru", "Ru", "Ru", "Ru", "Ru", "Ru", "Ru", "Ru", "Ru", "Ru", "Ru", "Ru", "Ru", "Ru", "Ru", "Ru", "Ru", "Ru", "Ru", "Ru", "Ru", "Ru", "Ru", "Ru", "Ru", "Ru", "Ru", "Ru", "Ru", "Ru", "Ru", "Ru", "Ru", "Ru", "Ru", "Ru", "Ru", "Ru", "Ru", "Ru", "Ru", "Ru", "Ru", "Ru", "Ru", "Ru", "Ru", "Ru", "Ru", "Ru", "Ru", "Ru", "Ru", "Ru", "Ru", "Ru", "Ru", "Ru", "Ru", "Ru", "Ru", "Ru", "Ru", "Ru", "Ru", "Ru", "Ru", "Ru", "Ru", "Ru", "Ru", "Ru", "Ru", "Ru", "Ru", "Ru", "Ru", "Ru", "Ru", "Ru", "F"], "cell": [[8.5232, 0.0, 0.0], [0.0, 7.153318, 0.0], [1.70464, 0.0, 19.963102]], "positions": [[2.789862, 2.466352, 15.386299], [4.800479, 0.773538, 15.72399], [2.769665, 4.783891, 16.41792], [4.898804, 3.295691, 16.621128], [2.703609, 0.244029, 17.101759], [4.870191, 5.9039, 17.435991], [2.724773, 2.761885, 18.065883], [4.85317, 1.258593, 18.323256], [2.739942, 5.357114, 18.932013], [4.8632, 3.812106, 19.206093], [2.725665, 0.736981, 19.808131], [3.150494, 6.354883, 0.134678], [1.018691, 3.285518, 0.747627], [3.128377, 1.745638, 1.014435], [1.035558, 5.827282, 1.625684], [3.151096, 4.317801, 1.893889], [1.001694, 1.202221, 2.511669], [3.156322, 6.862293, 2.807207], [1.011202, 3.81537, 3.363768], [3.11074, 2.308659, 3.574572], [1.082906, 6.382384, 4.26263], [3.126204, 4.700166, 4.579003], [1.885631, 6.078669, 14.596322], [4.114702, 4.38051, 14.271278], [1.871347, 1.26215, 13.554932], [4.023811, 6.922227, 13.364002], [1.95262, 3.879959, 12.875498], [4.044731, 2.391467, 12.53619], [1.932145, 6.403932, 11.921987], [4.063535, 4.902636, 11.661817], [1.91378, 1.857115, 11.042547], [4.056748, 0.309075, 10.7829], [1.933755, 4.389866, 10.170639], [4.058246, 2.867048, 9.877427], [1.935626, 6.949699, 9.28705], [4.072798, 5.407096, 9.004477], [1.932278, 2.348105, 8.396999], [4.056331, 0.839322, 8.140632], [1.944129, 4.874528, 7.502339], [4.043017, 3.38079, 7.186287], [1.979019, 0.297334, 6.703815], [4.080532, 5.977921, 6.45079], [1.902053, 2.860257, 5.798332], [4.071823, 1.194124, 5.460945], [7.052735, 2.46532, 15.384702], [9.064573, 0.776476, 15.721517], [7.026063, 4.782406, 16.41444], [9.160797, 3.297336, 16.621986], [6.96555, 0.242345, 17.097752], [9.132545, 5.902467, 17.419831], [6.986276, 2.760152, 18.06277], [9.115843, 1.256745, 18.323459], [7.005019, 5.359977, 18.92602], [9.12344, 3.810482, 19.206374], [6.979053, 0.732685, 19.801332], [7.420173, 6.35538, 0.131442], [5.278733, 3.275277, 0.745881], [7.402249, 1.73775, 1.005411], [5.265844, 5.813308, 1.600816], [7.418931, 4.322757, 1.902585], [5.240342, 1.197205, 2.452699], [7.443838, 6.788458, 2.712109], [5.251502, 3.79577, 3.351423], [7.394615, 2.391001, 3.54109], [5.229723, 6.267945, 4.209577], [7.407551, 4.710169, 4.591092], [6.146839, 6.081003, 14.595352], [8.377045, 4.380915, 14.270523], [6.131395, 1.263032, 13.554933], [8.286276, 6.923201, 13.365298], [6.214238, 3.88053, 12.875594], [8.307147, 2.392193, 12.536406], [6.193214, 6.402917, 11.926239], [8.325757, 4.904199, 11.661127], [6.175585, 1.861411, 11.044911], [8.315444, 0.310085, 10.784414], [6.194219, 4.396917, 10.17324], [8.316656, 2.871757, 9.87835], [6.194674, 6.958887, 9.279353], [8.338847, 5.415317, 9.006631], [6.193186, 2.351698, 8.389064], [8.332845, 0.847994, 8.147638], [6.201813, 4.88627, 7.511971], [8.303857, 3.407381, 7.185854], [6.19687, 0.331369, 6.759324], [8.358719, 6.003282, 6.461517], [6.119116, 2.90568, 5.793863], [8.506679, 1.282613, 5.532253], [6.78471, 0.515536, 4.579797]]}, "relaxed_by_dft_angstrom": {"symbols": ["Ru", "Ru", "Ru", "Ru", "Ru", "Ru", "Ru", "Ru", "Ru", "Ru", "Ru", "Ru", "Ru", "Ru", "Ru", "Ru", "Ru", "Ru", "Ru", "Ru", "Ru", "Ru", "Ru", "Ru", "Ru", "Ru", "Ru", "Ru", "Ru", "Ru", "Ru", "Ru", "Ru", "Ru", "Ru", "Ru", "Ru", "Ru", "Ru", "Ru", "Ru", "Ru", "Ru", "Ru", "Ru", "Ru", "Ru", "Ru", "Ru", "Ru", "Ru", "Ru", "Ru", "Ru", "Ru", "Ru", "Ru", "Ru", "Ru", "Ru", "Ru", "Ru", "Ru", "Ru", "Ru", "Ru", "Ru", "Ru", "Ru", "Ru", "Ru", "Ru", "Ru", "Ru", "Ru", "Ru", "Ru", "Ru", "Ru", "Ru", "Ru", "Ru", "Ru", "Ru", "Ru", "Ru", "Ru", "Ru", "F"], "cell": [[8.5232, 0.0, 0.0], [0.0, 7.153318, 0.0], [1.70464, 0.0, 19.963102]], "positions": [[2.790431, 2.461875, 15.388741], [4.797876, 0.770545, 15.726043], [2.773345, 4.779774, 16.4186], [4.899963, 3.289444, 16.619048], [2.704938, 0.242469, 17.099098], [4.872358, 5.902412, 17.431164], [2.729082, 2.758248, 18.067923], [4.859607, 1.255277, 18.321938], [2.74316, 5.356429, 18.929811], [4.862947, 3.811338, 19.202818], [2.730716, 0.732356, 19.807738], [3.156404, 6.351273, 0.131217], [1.026206, 3.282525, 0.745664], [3.131935, 1.746256, 1.005838], [1.042388, 5.823389, 1.626068], [3.156953, 4.315042, 1.889061], [1.018352, 1.198466, 2.510455], [3.158405, 6.860169, 2.784861], [1.027364, 3.803867, 3.36913], [3.121874, 2.303963, 3.576249], [1.08019, 6.374752, 4.269339], [3.156914, 4.704381, 4.563912], [1.884449, 6.076946, 14.596646], [4.110902, 4.383276, 14.272701], [1.865276, 1.264391, 13.555741], [4.019255, 6.921494, 13.368612], [1.946237, 3.882628, 12.876173], [4.039448, 2.392686, 12.537306], [1.926765, 6.406847, 11.921716], [4.055906, 4.906386, 11.664803], [1.90652, 1.860372, 11.043812], [4.048941, 0.30957, 10.785502], [1.927972, 4.39139, 10.173804], [4.051028, 2.869172, 9.880399], [1.926687, 6.950709, 9.292763], [4.067165, 5.410548, 9.00727], [1.928233, 2.351289, 8.398901], [4.049883, 0.842008, 8.147962], [1.931735, 4.879036, 7.517697], [4.028605, 3.390759, 7.188225], [1.973852, 0.305248, 6.702231], [4.074652, 5.97644, 6.453161], [1.89818, 2.881389, 5.795736], [4.068644, 1.197856, 5.474125], [7.05507, 2.459383, 15.38554], [9.064557, 0.77713, 15.721412], [7.02306, 4.777984, 16.411814], [9.163053, 3.294683, 16.622616], [6.96848, 0.241504, 17.089106], [9.134934, 5.899445, 17.404517], [6.991518, 2.75726, 18.063437], [9.123482, 1.251821, 18.323318], [7.013952, 5.361064, 18.918997], [9.124785, 3.80872, 19.206935], [6.984518, 0.730888, 19.79604], [7.42702, 6.358907, 0.125318], [5.283368, 3.271817, 0.740413], [7.409065, 1.737708, 0.995063], [5.27411, 5.806749, 1.593549], [7.42522, 4.306397, 1.906641], [5.24855, 1.193701, 2.42897], [7.439055, 6.771173, 2.693454], [5.2646, 3.802968, 3.353123], [7.378336, 2.367916, 3.546394], [5.230541, 6.30938, 4.199359], [7.433159, 4.694743, 4.578179], [6.146375, 6.07959, 14.592263], [8.374416, 4.385126, 14.273134], [6.121976, 1.266336, 13.555874], [8.282122, 6.924152, 13.371203], [6.208729, 3.883828, 12.876483], [8.30158, 2.393127, 12.54147], [6.186982, 6.405386, 11.928238], [8.319731, 4.907647, 11.663683], [6.169213, 1.863611, 11.04571], [8.307511, 0.311335, 10.789797], [6.187502, 4.402719, 10.178703], [8.309895, 2.874946, 9.882242], [6.18448, 6.958121, 9.286883], [8.33248, 5.418763, 9.014963], [6.187113, 2.353616, 8.398006], [8.322748, 0.849296, 8.159273], [6.19453, 4.884593, 7.528773], [8.294559, 3.412864, 7.191478], [6.193286, 0.338872, 6.755191], [8.350243, 6.003643, 6.465969], [6.106903, 2.915827, 5.802857], [8.499003, 1.29037, 5.560468], [6.848275, 0.505922, 4.555933]]}}, {"cell": "clean (11-22) twin boundary", "k_mesh": [5, 5, 2], "energy_eV": -471251.61963105586, "stress_GPa": [[1.8758, 0.0, -0.0], [0.0, 1.0378, 0.0626], [-0.0, 0.0626, -0.0302]], "total_site_moment_bohr_magnetons": 0.0, "start_made_by": "relaxation in the learned potential PET-OMat", "start_angstrom": {"symbols": ["Ru", "Ru", "Ru", "Ru", "Ru", "Ru", "Ru", "Ru", "Ru", "Ru", "Ru", "Ru", "Ru", "Ru", "Ru", "Ru", "Ru", "Ru", "Ru", "Ru", "Ru", "Ru", "Ru", "Ru", "Ru", "Ru", "Ru", "Ru", "Ru", "Ru", "Ru", "Ru", "Ru", "Ru", "Ru", "Ru", "Ru", "Ru", "Ru", "Ru", "Ru", "Ru", "Ru", "Ru", "Ru", "Ru", "Ru", "Ru", "Ru", "Ru", "Ru", "Ru", "Ru", "Ru", "Ru", "Ru", "Ru", "Ru", "Ru", "Ru", "Ru", "Ru", "Ru", "Ru", "Ru", "Ru", "Ru", "Ru", "Ru", "Ru", "Ru", "Ru", "Ru", "Ru", "Ru", "Ru", "Ru", "Ru", "Ru", "Ru"], "cell": [[4.682946, 5.046903, -0.0], [-4.682946, 5.046903, -0.0], [0.0, -1.429956, 23.09771]], "positions": [[1.936356, 5.600171, 18.012226], [-1.932537, 3.076719, 18.012226], [-0.398132, -0.16113, 19.093845], [0.40195, 2.362321, 19.093845], [1.94678, 4.169196, 20.263036], [-1.942961, 1.645745, 20.263036], [-0.384989, 3.447389, 21.38852], [0.388808, 0.923937, 21.38852], [-2.73082, 2.715819, 22.542495], [2.734638, 5.239271, 22.542495], [-0.389347, 8.474634, 0.574299], [0.393165, 5.951182, 0.574299], [1.956483, 2.696162, 1.728274], [-1.952665, 5.219613, 1.728274], [-0.394693, 7.021257, 2.853759], [-4.284434, 4.497806, 2.853759], [-2.739604, 6.30468, 4.02295], [2.743423, 3.781229, 4.02295], [-0.405117, 5.590282, 5.104569], [0.408935, 8.113734, 5.104569], [-0.401537, 6.307587, 16.762403], [0.405355, 3.784136, 16.762403], [1.936608, 5.595296, 15.511534], [2.750156, 3.071845, 15.511534], [-0.398147, 4.881123, 14.43096], [0.401965, 2.357672, 14.43096], [1.9464, 4.161735, 13.259635], [-1.942581, 1.638284, 13.259635], [-0.386938, 3.440941, 12.138965], [0.390757, 5.964393, 12.138965], [1.954535, 2.702609, 10.977829], [2.73223, 5.22606, 10.977829], [-0.395073, 1.981815, 9.85716], [0.398891, 4.505266, 9.85716], [1.943326, 6.30933, 8.685835], [2.743438, 3.785878, 8.685835], [-0.404865, 5.595157, 7.605261], [0.408683, 3.071705, 7.605261], [1.939936, 4.882866, 6.354392], [-1.936118, 7.406317, 6.354392], [-2.74659, 5.600171, 18.012226], [2.750408, 3.076719, 18.012226], [-0.398132, 4.885773, 19.093845], [0.40195, 7.409224, 19.093845], [-2.736166, 4.169196, 20.263036], [-1.942961, 6.692647, 20.263036], [4.297956, 3.447389, 21.38852], [0.388808, 5.97084, 21.38852], [1.952126, 2.715819, 22.542495], [-1.948308, 5.239271, 22.542495], [-0.389347, 3.427731, 0.574299], [0.393165, 0.904279, 0.574299], [1.956483, 7.743064, 1.728274], [2.730281, 5.219613, 1.728274], [-0.394693, 1.974354, 2.853759], [0.398511, 4.497806, 2.853759], [1.943341, 6.30468, 4.02295], [-1.939523, 3.781229, 4.02295], [-0.405117, 0.54338, 5.104569], [0.408935, 3.066831, 5.104569], [-0.401537, 1.260684, 16.762403], [-4.277591, 3.784136, 16.762403], [-2.746338, 5.595296, 15.511534], [-1.93279, 3.071845, 15.511534], [-0.398147, -0.16578, 14.43096], [0.401965, 7.404574, 14.43096], [-2.736546, 4.161735, 13.259635], [-1.942581, 6.685187, 13.259635], [-0.386938, 8.487844, 12.138965], [0.390757, 0.91749, 12.138965], [-2.728411, 2.702609, 10.977829], [-1.950716, 5.22606, 10.977829], [-0.395073, 7.028718, 9.85716], [-4.284054, 4.505266, 9.85716], [-2.73962, 6.30933, 8.685835], [-1.939508, 3.785878, 8.685835], [-0.404865, 0.548254, 7.605261], [0.408683, 8.118608, 7.605261], [-2.743009, 4.882866, 6.354392], [-1.936118, 2.359414, 6.354392]]}, "relaxed_by_dft_angstrom": {"symbols": ["Ru", "Ru", "Ru", "Ru", "Ru", "Ru", "Ru", "Ru", "Ru", "Ru", "Ru", "Ru", "Ru", "Ru", "Ru", "Ru", "Ru", "Ru", "Ru", "Ru", "Ru", "Ru", "Ru", "Ru", "Ru", "Ru", "Ru", "Ru", "Ru", "Ru", "Ru", "Ru", "Ru", "Ru", "Ru", "Ru", "Ru", "Ru", "Ru", "Ru", "Ru", "Ru", "Ru", "Ru", "Ru", "Ru", "Ru", "Ru", "Ru", "Ru", "Ru", "Ru", "Ru", "Ru", "Ru", "Ru", "Ru", "Ru", "Ru", "Ru", "Ru", "Ru", "Ru", "Ru", "Ru", "Ru", "Ru", "Ru", "Ru", "Ru", "Ru", "Ru", "Ru", "Ru", "Ru", "Ru", "Ru", "Ru", "Ru", "Ru"], "cell": [[4.682946, 5.046903, 0.0], [-4.682946, 5.046903, 0.0], [0.0, -1.429956, 23.09771]], "positions": [[1.939258, 5.599033, 18.01309], [-1.93544, 3.075581, 18.01309], [-0.406529, -0.155664, 19.085657], [0.410347, 2.367787, 19.085657], [1.948109, 4.169616, 20.267463], [-1.94429, 1.646165, 20.267463], [-0.388038, 3.449269, 21.385978], [0.391856, 0.925818, 21.385978], [-2.73107, 2.711311, 22.546359], [2.734889, 5.234763, 22.546359], [-0.389597, 8.479142, 0.570435], [0.393416, 5.95569, 0.570435], [1.953435, 2.694281, 1.730817], [-1.949617, 5.217732, 1.730817], [-0.393364, 7.020837, 2.849332], [-4.285763, 4.497385, 2.849332], [-2.748002, 6.299214, 4.031138], [2.75182, 3.775763, 4.031138], [-0.402215, 5.59142, 5.103704], [0.406033, 8.114872, 5.103704], [-0.407131, 6.328487, 16.761617], [0.41095, 3.805036, 16.761617], [1.941139, 5.592477, 15.512982], [2.745625, 3.069026, 15.512982], [-0.407214, 4.881771, 14.439165], [0.411032, 2.35832, 14.439165], [1.949992, 4.158378, 13.253565], [-1.946174, 1.634926, 13.253565], [-0.389799, 3.446224, 12.144681], [0.393618, 5.969675, 12.144681], [1.951674, 2.697327, 10.972114], [2.735091, 5.220778, 10.972114], [-0.391481, 1.985172, 9.86323], [0.395299, 4.508624, 9.86323], [1.934259, 6.308682, 8.67763], [2.752505, 3.78523, 8.67763], [-0.400334, 5.597976, 7.603812], [0.404152, 3.074524, 7.603812], [1.934342, 4.861966, 6.355178], [-1.930523, 7.385417, 6.355178], [-2.743688, 5.599033, 18.01309], [2.747506, 3.075581, 18.01309], [-0.406529, 4.891239, 19.085657], [0.410347, 7.41469, 19.085657], [-2.734837, 4.169616, 20.267463], [-1.94429, 6.693068, 20.267463], [4.294908, 3.449269, 21.385978], [0.391856, 5.972721, 21.385978], [1.951876, 2.711311, 22.546359], [-1.948057, 5.234763, 22.546359], [-0.389597, 3.432239, 0.570435], [0.393416, 0.908787, 0.570435], [1.953435, 7.741184, 1.730817], [2.733329, 5.217732, 1.730817], [-0.393364, 1.973934, 2.849332], [0.397183, 4.497385, 2.849332], [1.934944, 6.299214, 4.031138], [-1.931126, 3.775763, 4.031138], [-0.402215, 0.544517, 5.103704], [0.406033, 3.067969, 5.103704], [-0.407131, 1.281584, 16.761617], [-4.271996, 3.805036, 16.761617], [-2.741807, 5.592477, 15.512982], [-1.937321, 3.069026, 15.512982], [-0.407214, -0.165132, 14.439165], [0.411032, 7.405223, 14.439165], [-2.732954, 4.158378, 13.253565], [-1.946174, 6.681829, 13.253565], [-0.389799, 8.493127, 12.144681], [0.393618, 0.922772, 12.144681], [-2.731272, 2.697327, 10.972114], [-1.947855, 5.220778, 10.972114], [-0.391481, 7.032075, 9.86323], [-4.287647, 4.508624, 9.86323], [-2.748687, 6.308682, 8.67763], [-1.930441, 3.78523, 8.67763], [-0.400334, 0.551073, 7.603812], [0.404152, 8.121427, 7.603812], [-2.748604, 4.861966, 6.355178], [-1.930523, 2.338514, 6.355178]]}}, {"cell": "(11-22) twin boundary with one F", "site": "in place of one Ru, 0.7 Å from site 1, with like sites only 2.50 Å apart, 2 neighbours at 2.11–2.16 Å and the next at 2.53", "energy_from_the_grain_eV": -1.211, "k_mesh": [5, 5, 2], "energy_eV": -466167.030289596, "stress_GPa": [[1.8686, 0.073, -0.2202], [0.073, 1.419, 0.1833], [-0.2202, 0.1833, 0.4307]], "total_site_moment_bohr_magnetons": 0.0, "start_made_by": "relaxation in the learned potential PET-OMat", "start_angstrom": {"symbols": ["Ru", "Ru", "Ru", "Ru", "Ru", "Ru", "Ru", "Ru", "Ru", "Ru", "Ru", "Ru", "Ru", "Ru", "Ru", "Ru", "Ru", "Ru", "Ru", "Ru", "Ru", "Ru", "Ru", "Ru", "Ru", "Ru", "Ru", "Ru", "Ru", "Ru", "Ru", "Ru", "Ru", "Ru", "Ru", "Ru", "Ru", "Ru", "Ru", "Ru", "Ru", "Ru", "Ru", "Ru", "Ru", "Ru", "Ru", "Ru", "Ru", "Ru", "Ru", "Ru", "Ru", "Ru", "Ru", "Ru", "Ru", "Ru", "Ru", "Ru", "Ru", "Ru", "Ru", "Ru", "Ru", "Ru", "Ru", "Ru", "Ru", "Ru", "Ru", "Ru", "Ru", "Ru", "Ru", "Ru", "F", "Ru", "Ru", "Ru"], "cell": [[4.682946, 5.046903, 0.0], [-4.682946, 5.046903, 0.0], [0.0, -1.429956, 23.09771]], "positions": [[1.935999, 5.603621, 18.02276], [-1.93739, 3.080371, 18.022118], [-0.409871, -0.150563, 19.096557], [0.407013, 2.372064, 19.095346], [1.943519, 4.174325, 20.278316], [-1.949011, 1.651111, 20.278012], [-0.393402, 3.453899, 21.397698], [0.386307, 0.929846, 21.398475], [-2.737125, 2.716619, 22.559539], [2.727961, 5.239261, 22.558261], [-0.394512, 8.484331, 0.586887], [0.385085, 5.959875, 0.585359], [1.948389, 2.699609, 1.743641], [-1.95772, 5.221267, 1.742733], [-0.400188, 7.024356, 2.867667], [-4.303492, 4.508205, 2.883412], [-2.744341, 6.315389, 4.040506], [2.746626, 3.780577, 4.050625], [-0.411579, 5.587025, 5.111354], [0.40558, 8.110293, 5.121145], [-0.408481, 6.333106, 16.768728], [0.410078, 3.808125, 16.76863], [1.941972, 5.595867, 15.52145], [2.745981, 3.074612, 15.520986], [-0.406909, 4.886513, 14.445724], [0.411247, 2.363333, 14.444478], [1.952009, 4.165162, 13.258377], [-1.945912, 1.636999, 13.263694], [-0.383217, 3.438118, 12.135861], [0.393178, 5.970019, 12.148476], [1.963862, 2.704441, 10.972359], [2.741225, 5.23813, 10.960362], [-0.394462, 1.996149, 9.886061], [0.40108, 4.506681, 9.868619], [1.933229, 6.321158, 8.676768], [2.768052, 3.804983, 8.687208], [-0.391451, 5.586448, 7.623381], [0.350128, 3.049325, 7.599102], [1.892007, 4.862567, 6.344943], [-1.924299, 7.395715, 6.387888], [-2.747103, 5.603452, 18.022577], [2.745712, 3.080376, 18.021913], [-0.409806, 4.89616, 19.096667], [0.406874, 7.418902, 19.095236], [-2.739421, 4.174074, 20.278089], [-1.948663, 6.69772, 20.277502], [4.289376, 3.453784, 21.398523], [0.386291, 5.977686, 21.39885], [1.945112, 2.715828, 22.557026], [-1.954093, 5.240536, 22.557811], [-0.397447, 3.436123, 0.582995], [0.386141, 0.91462, 0.58656], [1.943733, 7.75047, 1.743171], [2.724758, 5.220627, 1.738787], [-0.401889, 1.966571, 2.876477], [0.392171, 4.498049, 2.858334], [1.946537, 6.295849, 4.046196], [-1.938977, 3.78324, 4.028134], [-0.43331, 0.549837, 5.152541], [0.38343, 3.0653, 5.129789], [-0.408165, 1.285357, 16.771102], [-4.272709, 3.808921, 16.76932], [-2.740357, 5.598188, 15.520431], [-1.935814, 3.073598, 15.520338], [-0.40664, -0.16127, 14.443568], [0.412313, 7.407935, 14.445743], [-2.727563, 4.162375, 13.26376], [-1.94291, 6.692293, 13.255329], [-0.388125, 8.499925, 12.14591], [0.402371, 0.920581, 12.157915], [-2.734184, 2.706596, 10.983909], [-1.942564, 5.220527, 10.99643], [-0.395531, 7.024968, 9.851283], [-4.306972, 4.495805, 9.864859], [-2.704934, 6.346383, 8.732815], [-1.939163, 3.785508, 8.691304], [0.081373, 0.394347, 7.183206], [0.400045, 8.112835, 7.631126], [-2.667998, 4.871506, 6.310513], [-1.942168, 2.339709, 6.354029]]}, "relaxed_by_dft_angstrom": {"symbols": ["Ru", "Ru", "Ru", "Ru", "Ru", "Ru", "Ru", "Ru", "Ru", "Ru", "Ru", "Ru", "Ru", "Ru", "Ru", "Ru", "Ru", "Ru", "Ru", "Ru", "Ru", "Ru", "Ru", "Ru", "Ru", "Ru", "Ru", "Ru", "Ru", "Ru", "Ru", "Ru", "Ru", "Ru", "Ru", "Ru", "Ru", "Ru", "Ru", "Ru", "Ru", "Ru", "Ru", "Ru", "Ru", "Ru", "Ru", "Ru", "Ru", "Ru", "Ru", "Ru", "Ru", "Ru", "Ru", "Ru", "Ru", "Ru", "Ru", "Ru", "Ru", "Ru", "Ru", "Ru", "Ru", "Ru", "Ru", "Ru", "Ru", "Ru", "Ru", "Ru", "Ru", "Ru", "Ru", "Ru", "F", "Ru", "Ru", "Ru"], "cell": [[4.682946, 5.046903, 0.0], [-4.682946, 5.046903, 0.0], [0.0, -1.429956, 23.09771]], "positions": [[1.937011, 5.600975, 18.02033], [-1.939096, 3.078773, 18.023922], [-0.412586, -0.154272, 19.096585], [0.405623, 2.369548, 19.095997], [1.942589, 4.172587, 20.279149], [-1.952944, 1.647888, 20.278049], [-0.394993, 3.451593, 21.396558], [0.384674, 0.928765, 21.400249], [-2.740787, 2.714349, 22.560341], [2.726263, 5.236467, 22.558409], [-0.394069, 8.481061, 0.586191], [0.380106, 5.956762, 0.585426], [1.944659, 2.698276, 1.744732], [-1.959746, 5.220088, 1.741338], [-0.409425, 7.02912, 2.866129], [-4.309911, 4.513386, 2.885753], [-2.73573, 6.31494, 4.039412], [2.74027, 3.776131, 4.047151], [-0.409148, 5.587809, 5.111664], [0.398027, 8.113403, 5.126796], [-0.408555, 6.330511, 16.767212], [0.407206, 3.806882, 16.770509], [1.94056, 5.59298, 15.520476], [2.746713, 3.071342, 15.519307], [-0.405483, 4.878663, 14.451619], [0.40837, 2.35878, 14.445997], [1.948307, 4.160296, 13.263459], [-1.94521, 1.631268, 13.264782], [-0.377836, 3.438283, 12.126119], [0.388944, 5.967455, 12.146262], [1.96936, 2.694731, 10.972894], [2.739898, 5.241477, 10.966634], [-0.404562, 1.991046, 9.889762], [0.409504, 4.496605, 9.863016], [1.952198, 6.306854, 8.69179], [2.776715, 3.798303, 8.686705], [-0.390457, 5.574004, 7.620182], [0.35122, 3.054057, 7.602726], [1.915777, 4.866224, 6.357037], [-1.924116, 7.394358, 6.391124], [-2.748473, 5.599652, 18.022162], [2.741744, 3.076667, 18.02103], [-0.411053, 4.893442, 19.098704], [0.405677, 7.416028, 19.094418], [-2.740502, 4.172391, 20.279483], [-1.952545, 6.694745, 20.278664], [4.289224, 3.451522, 21.398338], [0.384329, 5.975823, 21.400608], [1.941541, 2.715839, 22.558851], [-1.956229, 5.239688, 22.557784], [-0.401091, 3.433384, 0.582478], [0.383452, 0.913925, 0.588906], [1.942003, 7.744033, 1.745963], [2.724214, 5.213947, 1.740538], [-0.406506, 1.971362, 2.873244], [0.388587, 4.500628, 2.85575], [1.941525, 6.298175, 4.04675], [-1.938383, 3.787578, 4.031782], [-0.454948, 0.55104, 5.140219], [0.381397, 3.069266, 5.126779], [-0.407425, 1.283575, 16.7713], [-4.276058, 3.805476, 16.772392], [-2.742994, 5.59413, 15.520623], [-1.938082, 3.073498, 15.520611], [-0.407922, -0.156313, 14.438128], [0.411168, 7.409019, 14.445545], [-2.728955, 4.161027, 13.261379], [-1.943053, 6.692775, 13.256914], [-0.389866, 8.496989, 12.145942], [0.40265, 0.916405, 12.154083], [-2.739573, 2.701217, 10.989022], [-1.941041, 5.214959, 10.994189], [-0.399649, 7.020844, 9.84238], [-4.314996, 4.494858, 9.853707], [-2.698219, 6.35374, 8.744944], [-1.95238, 3.786563, 8.692323], [0.164387, 0.566315, 7.152024], [0.4275, 8.089315, 7.637339], [-2.678965, 4.854591, 6.310518], [-1.942934, 2.354339, 6.355968]]}}, {"cell": "(11-22) twin boundary with one F", "site": "in place of one Ru, 0.8 Å from site 3, with like sites only 2.65 Å apart, 3 neighbours at 2.18–2.29 Å and the next at 2.59", "energy_from_the_grain_eV": -0.766, "k_mesh": [5, 5, 2], "energy_eV": -466166.5866618391, "stress_GPa": [[1.9998, -0.0572, 0.0177], [-0.0572, 1.2143, 0.072], [0.0177, 0.072, -0.336]], "total_site_moment_bohr_magnetons": 0.0, "start_made_by": "relaxation in the learned potential PET-OMat", "start_angstrom": {"symbols": ["Ru", "Ru", "Ru", "Ru", "Ru", "Ru", "Ru", "Ru", "Ru", "Ru", "Ru", "Ru", "Ru", "Ru", "Ru", "Ru", "Ru", "Ru", "Ru", "Ru", "Ru", "Ru", "Ru", "Ru", "Ru", "Ru", "Ru", "Ru", "Ru", "Ru", "Ru", "Ru", "Ru", "Ru", "Ru", "Ru", "Ru", "Ru", "Ru", "Ru", "Ru", "Ru", "Ru", "Ru", "Ru", "Ru", "Ru", "Ru", "Ru", "Ru", "Ru", "Ru", "Ru", "Ru", "Ru", "Ru", "Ru", "Ru", "Ru", "Ru", "Ru", "F", "Ru", "Ru", "Ru", "Ru", "Ru", "Ru", "Ru", "Ru", "Ru", "Ru", "Ru", "Ru", "Ru", "Ru", "Ru", "Ru", "Ru", "Ru"], "cell": [[4.682946, 5.046903, 0.0], [-4.682946, 5.046903, 0.0], [0.0, -1.429956, 23.09771]], "positions": [[1.950339, 5.594965, 18.031791], [-1.90683, 3.075188, 18.046256], [-0.402785, -0.133172, 19.096188], [0.402738, 2.379762, 19.06298], [1.942789, 4.174911, 20.278919], [-1.936971, 1.650147, 20.279647], [-0.386328, 3.46465, 21.391932], [0.391145, 0.937809, 21.392421], [-2.731917, 2.725565, 22.554263], [2.727076, 5.246286, 22.556566], [-0.391333, 8.488514, 0.576785], [0.391774, 5.964108, 0.578708], [1.950558, 2.703902, 1.737222], [-1.953236, 5.227789, 1.737093], [-0.397318, 7.030629, 2.854645], [-4.289522, 4.506899, 2.855016], [-2.752054, 6.308626, 4.036259], [2.747981, 3.784967, 4.036597], [-0.405123, 5.600597, 5.108676], [0.401513, 8.123746, 5.108583], [-0.341903, 6.4033, 16.764302], [0.385681, 3.832611, 16.766132], [1.95228, 5.586377, 15.505536], [2.714236, 3.064126, 15.530278], [-0.408883, 4.883782, 14.436091], [0.400907, 2.365952, 14.47173], [1.943026, 4.159746, 13.252011], [-1.940866, 1.633406, 13.251068], [-0.389261, 3.457331, 12.149112], [0.387313, 5.987432, 12.160077], [1.945515, 2.699436, 10.976996], [2.725981, 5.228827, 10.972121], [-0.396935, 1.992443, 9.866224], [0.392529, 4.512554, 9.864862], [1.929277, 6.314787, 8.681175], [2.747926, 3.79171, 8.680351], [-0.404629, 5.604779, 7.608722], [0.400065, 3.081259, 7.607739], [1.930695, 4.869622, 6.358943], [-1.934565, 7.392173, 6.359904], [-2.744799, 5.628233, 17.997494], [2.719387, 3.074763, 18.003515], [-0.407098, 4.896869, 19.098238], [0.394781, 7.397542, 19.156611], [-2.742312, 4.173047, 20.263074], [-1.945033, 6.69815, 20.275256], [4.282527, 3.468668, 21.408412], [0.386861, 5.995085, 21.379604], [1.946985, 2.716755, 22.551079], [-1.951599, 5.244353, 22.549546], [-0.394077, 3.442873, 0.576754], [0.390819, 0.920707, 0.577276], [1.949159, 7.750715, 1.737063], [2.728984, 5.227071, 1.737578], [-0.397072, 1.983202, 2.855427], [0.393094, 4.506388, 2.854397], [1.930893, 6.30827, 4.036727], [-1.935232, 3.78524, 4.036988], [-0.405388, 0.553546, 5.108078], [0.40147, 3.076957, 5.10888], [-0.413999, 1.268344, 16.76704], [-3.744264, 3.295091, 16.776241], [-2.744464, 5.618511, 15.537206], [-1.912633, 3.064777, 15.490665], [-0.403658, -0.148667, 14.440493], [0.394655, 7.383021, 14.375135], [-2.7415, 4.157289, 13.267296], [-1.948567, 6.682001, 13.254222], [-0.403811, 8.50903, 12.130915], [0.39146, 0.930352, 12.148408], [-2.733204, 2.708444, 10.973865], [-1.952377, 5.226348, 10.978848], [-0.394276, 7.038266, 9.865878], [-4.291441, 4.516257, 9.865702], [-2.752269, 6.315174, 8.681323], [-1.934521, 3.792029, 8.680707], [-0.404226, 0.558173, 7.60773], [0.400163, 8.128368, 7.606963], [-2.752549, 4.869841, 6.359592], [-1.934887, 2.345538, 6.35942]]}, "relaxed_by_dft_angstrom": {"symbols": ["Ru", "Ru", "Ru", "Ru", "Ru", "Ru", "Ru", "Ru", "Ru", "Ru", "Ru", "Ru", "Ru", "Ru", "Ru", "Ru", "Ru", "Ru", "Ru", "Ru", "Ru", "Ru", "Ru", "Ru", "Ru", "Ru", "Ru", "Ru", "Ru", "Ru", "Ru", "Ru", "Ru", "Ru", "Ru", "Ru", "Ru", "Ru", "Ru", "Ru", "Ru", "Ru", "Ru", "Ru", "Ru", "Ru", "Ru", "Ru", "Ru", "Ru", "Ru", "Ru", "Ru", "Ru", "Ru", "Ru", "Ru", "Ru", "Ru", "Ru", "Ru", "F", "Ru", "Ru", "Ru", "Ru", "Ru", "Ru", "Ru", "Ru", "Ru", "Ru", "Ru", "Ru", "Ru", "Ru", "Ru", "Ru", "Ru", "Ru"], "cell": [[4.682946, 5.046903, 0.0], [-4.682946, 5.046903, 0.0], [0.0, -1.429956, 23.09771]], "positions": [[1.950433, 5.593522, 18.027821], [-1.907985, 3.076227, 18.042945], [-0.401417, -0.133364, 19.090622], [0.395449, 2.363876, 19.057041], [1.945346, 4.171476, 20.273159], [-1.935282, 1.646006, 20.279891], [-0.390085, 3.462265, 21.389846], [0.391123, 0.932785, 21.393637], [-2.729476, 2.731362, 22.555619], [2.727276, 5.246917, 22.556182], [-0.389637, 8.491347, 0.578338], [0.38957, 5.966159, 0.584644], [1.949681, 2.704969, 1.735964], [-1.952993, 5.229197, 1.738741], [-0.396067, 7.031652, 2.856063], [-4.290122, 4.507536, 2.856359], [-2.752278, 6.305881, 4.034297], [2.747493, 3.784168, 4.037227], [-0.404025, 5.600222, 5.111773], [0.40165, 8.123581, 5.108595], [-0.33235, 6.427508, 16.767802], [0.373228, 3.849449, 16.76658], [1.95426, 5.585983, 15.508674], [2.71051, 3.072932, 15.533926], [-0.410489, 4.883394, 14.430991], [0.397147, 2.35493, 14.479122], [1.947113, 4.158822, 13.257143], [-1.934985, 1.632454, 13.250203], [-0.391242, 3.458593, 12.150261], [0.390565, 5.982743, 12.167516], [1.942982, 2.698595, 10.979096], [2.726418, 5.233193, 10.971689], [-0.397429, 1.993552, 9.862668], [0.393138, 4.518966, 9.86027], [1.930008, 6.313326, 8.682579], [2.749307, 3.795979, 8.68184], [-0.40553, 5.606839, 7.607241], [0.401148, 3.083367, 7.608127], [1.932841, 4.870775, 6.358177], [-1.935938, 7.394977, 6.359648], [-2.730759, 5.633967, 17.994625], [2.710459, 3.08015, 18.00154], [-0.410242, 4.893007, 19.102922], [0.387569, 7.396113, 19.174203], [-2.743778, 4.171023, 20.262678], [-1.941027, 6.69998, 20.280618], [4.284429, 3.468563, 21.410265], [0.386392, 5.986224, 21.371773], [1.942122, 2.713778, 22.550297], [-1.949924, 5.250253, 22.550289], [-0.395837, 3.441196, 0.581326], [0.391573, 0.913843, 0.573101], [1.94888, 7.748221, 1.735466], [2.729726, 5.2298, 1.737945], [-0.394276, 1.985369, 2.853594], [0.392884, 4.507164, 2.854289], [1.931561, 6.309832, 4.037945], [-1.934387, 3.78728, 4.038182], [-0.406789, 0.555549, 5.10831], [0.403728, 3.076821, 5.107745], [-0.407051, 1.271832, 16.767619], [-3.801911, 3.188552, 16.762047], [-2.728877, 5.626836, 15.541086], [-1.907558, 3.068984, 15.489899], [-0.401089, -0.142392, 14.445029], [0.390928, 7.386819, 14.360829], [-2.740972, 4.158628, 13.267358], [-1.941445, 6.687797, 13.249716], [-0.400279, 8.511541, 12.129603], [0.393311, 0.92889, 12.146637], [-2.728546, 2.718622, 10.972232], [-1.94819, 5.237546, 10.978271], [-0.390849, 7.045469, 9.865946], [-4.289283, 4.514653, 9.870697], [-2.752075, 6.31806, 8.682702], [-1.934127, 3.793958, 8.679801], [-0.401653, 0.55856, 7.606615], [0.401826, 8.129964, 7.608792], [-2.751897, 4.870738, 6.360722], [-1.935052, 2.348811, 6.358537]]}}, {"cell": "clean Σ7(0001) twist boundary", "k_mesh": [5, 5, 1], "energy_eV": -494812.4085025816, "stress_GPa": [[0.6578, 0.0154, 0.0758], [0.0154, 0.58, 0.4806], [0.0758, 0.4806, -0.583]], "total_site_moment_bohr_magnetons": 0.0, "start_made_by": "relaxation in the learned potential PET-OMat", "start_angstrom": {"symbols": ["Ru", "Ru", "Ru", "Ru", "Ru", "Ru", "Ru", "Ru", "Ru", "Ru", "Ru", "Ru", "Ru", "Ru", "Ru", "Ru", "Ru", "Ru", "Ru", "Ru", "Ru", "Ru", "Ru", "Ru", "Ru", "Ru", "Ru", "Ru", "Ru", "Ru", "Ru", "Ru", "Ru", "Ru", "Ru", "Ru", "Ru", "Ru", "Ru", "Ru", "Ru", "Ru", "Ru", "Ru", "Ru", "Ru", "Ru", "Ru", "Ru", "Ru", "Ru", "Ru", "Ru", "Ru", "Ru", "Ru", "Ru", "Ru", "Ru", "Ru", "Ru", "Ru", "Ru", "Ru", "Ru", "Ru", "Ru", "Ru", "Ru", "Ru", "Ru", "Ru", "Ru", "Ru", "Ru", "Ru", "Ru", "Ru", "Ru", "Ru", "Ru", "Ru", "Ru", "Ru"], "cell": [[6.75925, 2.341473, 0.0], [1.35185, 7.024419, 0.0], [0.225308, 2.809767, 25.827049]], "positions": [[0.902868, 3.211576, 22.634739], [6.273424, 4.771866, 20.570507], [2.272997, 5.568204, 22.641307], [0.995891, 4.755861, 20.528429], [3.634771, 7.895809, 22.659712], [2.262351, 7.191777, 20.583], [4.953037, 10.230827, 22.644286], [3.587868, 9.466134, 20.482817], [4.951775, 5.563034, 22.679891], [3.578474, 4.743721, 20.551294], [6.321469, 7.865378, 22.657082], [4.992962, 7.099325, 20.512741], [7.659033, 10.244788, 22.645814], [6.302421, 9.418321, 20.603267], [0.686711, 0.401295, 1.081702], [7.665914, 11.79725, 24.779835], [2.037118, 2.747386, 1.080806], [0.915997, 4.772589, 24.774962], [3.38613, 5.085299, 1.077103], [2.259016, 7.119687, 24.779676], [4.741876, 7.427949, 1.081066], [3.609691, 9.457248, 24.762253], [4.742724, 2.742212, 1.099537], [3.611227, 4.769961, 24.778631], [6.094287, 5.078427, 1.082655], [4.96678, 7.113478, 24.78574], [7.437415, 7.425723, 1.085965], [6.316775, 9.451075, 24.780367], [2.073836, 7.429092, 5.292091], [7.447708, 8.988986, 3.225661], [2.058842, 2.777042, 5.256673], [0.695641, 1.953935, 3.215358], [3.355308, 5.101786, 5.345286], [2.030174, 4.332796, 3.208727], [4.771797, 7.448068, 5.310386], [3.399852, 6.637977, 3.18046], [4.764372, 2.740607, 5.386003], [3.401707, 1.964692, 3.215275], [6.095573, 5.000514, 5.281654], [4.718445, 4.304192, 3.206577], [7.356886, 7.44464, 5.325313], [6.078654, 6.628881, 3.219114], [1.527866, 5.028132, 16.110754], [6.664718, 7.181141, 18.223745], [4.035603, 4.066397, 16.116173], [2.498455, 3.848061, 18.25843], [7.931295, 10.066205, 16.132493], [6.378504, 9.893301, 18.171444], [3.668701, 6.715937, 16.137154], [2.118374, 6.446765, 18.192878], [6.184978, 5.710265, 16.138042], [4.672639, 5.524188, 18.300774], [3.288831, 9.412189, 16.096887], [0.430285, 2.116533, 18.216664], [5.777623, 8.407314, 16.131516], [4.251338, 8.155354, 18.227038], [1.547048, 5.052375, 11.862162], [6.749485, 7.171768, 13.999498], [4.0543, 4.053639, 11.860983], [2.508498, 3.827598, 13.985798], [7.913766, 10.072383, 11.869683], [6.371462, 9.851587, 13.999765], [3.662779, 6.722991, 11.852136], [2.12053, 6.497933, 13.99763], [6.176185, 5.726581, 11.863688], [4.634583, 5.501326, 14.008517], [1.924368, 2.37216, 11.861516], [0.383234, 2.151433, 13.992624], [5.788143, 8.395804, 11.874574], [4.242523, 8.169536, 14.001038], [1.635983, 5.043784, 7.643166], [6.769664, 7.19568, 9.746989], [4.04586, 4.058929, 7.639888], [2.518893, 3.815795, 9.731402], [7.87046, 10.105978, 7.635613], [5.010824, 2.811502, 9.765272], [3.630803, 6.701983, 7.554616], [2.112703, 6.516207, 9.725546], [6.170389, 5.782035, 7.66414], [4.627182, 5.50647, 9.725727], [1.912656, 2.330351, 7.690208], [0.361871, 2.15711, 9.729363], [5.796156, 8.373907, 7.608014], [4.259148, 8.157594, 9.742872]]}, "relaxed_by_dft_angstrom": {"symbols": ["Ru", "Ru", "Ru", "Ru", "Ru", "Ru", "Ru", "Ru", "Ru", "Ru", "Ru", "Ru", "Ru", "Ru", "Ru", "Ru", "Ru", "Ru", "Ru", "Ru", "Ru", "Ru", "Ru", "Ru", "Ru", "Ru", "Ru", "Ru", "Ru", "Ru", "Ru", "Ru", "Ru", "Ru", "Ru", "Ru", "Ru", "Ru", "Ru", "Ru", "Ru", "Ru", "Ru", "Ru", "Ru", "Ru", "Ru", "Ru", "Ru", "Ru", "Ru", "Ru", "Ru", "Ru", "Ru", "Ru", "Ru", "Ru", "Ru", "Ru", "Ru", "Ru", "Ru", "Ru", "Ru", "Ru", "Ru", "Ru", "Ru", "Ru", "Ru", "Ru", "Ru", "Ru", "Ru", "Ru", "Ru", "Ru", "Ru", "Ru", "Ru", "Ru", "Ru", "Ru"], "cell": [[6.75925, 2.341473, 0.0], [1.35185, 7.024419, 0.0], [0.225308, 2.809767, 25.827049]], "positions": [[0.908792, 3.205476, 22.630252], [6.289533, 4.764894, 20.567296], [2.272858, 5.557547, 22.635755], [0.986373, 4.737231, 20.539075], [3.629604, 7.889319, 22.662644], [2.272736, 7.161603, 20.574546], [4.957556, 10.221301, 22.638516], [3.597254, 9.46409, 20.501941], [4.958827, 5.553173, 22.67764], [3.583399, 4.739599, 20.54551], [6.322589, 7.866634, 22.65319], [4.987436, 7.086538, 20.51908], [7.662405, 10.235023, 22.640287], [6.300674, 9.409823, 20.586335], [0.688528, 0.401273, 1.095444], [7.66629, 11.79822, 24.766783], [2.039298, 2.750667, 1.087625], [0.918363, 4.769259, 24.771678], [3.388663, 5.08893, 1.098839], [2.262864, 7.117142, 24.771539], [4.740085, 7.43395, 1.097937], [3.609862, 9.453592, 24.751876], [4.745325, 2.746498, 1.110454], [3.615456, 4.765013, 24.762643], [6.093595, 5.081548, 1.091955], [4.967098, 7.110065, 24.763826], [7.437149, 7.429977, 1.088748], [6.317033, 9.448626, 24.774463], [2.062757, 7.436791, 5.297872], [7.445714, 8.995305, 3.231039], [2.064392, 2.788939, 5.275507], [0.695929, 1.963811, 3.220875], [3.366294, 5.114991, 5.339251], [2.032436, 4.332841, 3.21257], [4.76922, 7.453279, 5.315918], [3.395908, 6.647746, 3.182224], [4.759841, 2.743291, 5.36512], [3.399234, 1.97564, 3.221279], [6.088373, 5.031912, 5.288662], [4.727035, 4.310366, 3.203161], [7.369325, 7.462649, 5.316503], [6.082201, 6.64078, 3.224191], [1.530126, 5.043136, 16.115482], [6.673588, 7.184978, 18.225622], [4.039669, 4.070057, 16.118487], [2.489797, 3.851593, 18.252466], [7.925754, 10.073951, 16.134712], [6.375124, 9.906801, 18.189666], [3.66809, 6.725406, 16.140739], [2.125283, 6.468551, 18.201953], [6.18271, 5.722132, 16.143165], [4.661313, 5.544233, 18.273199], [3.285354, 9.416169, 16.100107], [0.416734, 2.141605, 18.21412], [5.780229, 8.416187, 16.133762], [4.257736, 8.169572, 18.232619], [1.549224, 5.049625, 11.85374], [6.744457, 7.173854, 14.006943], [4.054473, 4.050647, 11.844917], [2.507241, 3.82872, 14.003605], [7.910844, 10.067573, 11.860994], [6.368734, 9.854477, 14.011397], [3.661501, 6.720672, 11.840802], [2.120823, 6.497823, 14.005657], [6.172593, 5.725614, 11.855891], [4.633011, 5.502563, 14.019895], [1.923936, 2.368489, 11.849815], [0.383732, 2.155296, 13.99988], [5.786143, 8.393932, 11.855855], [4.23963, 8.171379, 14.016644], [1.622238, 5.03875, 7.640122], [6.764555, 7.179211, 9.741753], [4.036976, 4.044691, 7.632622], [2.513121, 3.805672, 9.728886], [7.878681, 10.081303, 7.640669], [5.010843, 2.807336, 9.762901], [3.637635, 6.68282, 7.584277], [2.112224, 6.502581, 9.719521], [6.159208, 5.759993, 7.656279], [4.624528, 5.495915, 9.721134], [1.912095, 2.314523, 7.671173], [0.364678, 2.149043, 9.725783], [5.803502, 8.370088, 7.613211], [4.252063, 8.153317, 9.739669]]}}, {"cell": "Σ7(0001) twist boundary with one F", "site": "in place of one Ru, with the grains slid, 5 neighbours at 2.08–2.73 Å and the next at 2.87", "energy_from_the_grain_eV": -2.115, "k_mesh": [5, 5, 1], "energy_eV": -489728.72196708334, "stress_GPa": [[0.4778, -0.1004, -0.1516], [-0.1004, 0.5137, -0.1259], [-0.1516, -0.1259, 0.0964]], "total_site_moment_bohr_magnetons": 0.0, "start_made_by": "relaxation in the learned potential PET-OMat", "start_angstrom": {"symbols": ["Ru", "Ru", "Ru", "Ru", "Ru", "Ru", "Ru", "Ru", "Ru", "Ru", "Ru", "Ru", "Ru", "Ru", "Ru", "Ru", "Ru", "Ru", "Ru", "Ru", "Ru", "Ru", "Ru", "Ru", "Ru", "Ru", "Ru", "Ru", "Ru", "Ru", "Ru", "Ru", "Ru", "Ru", "Ru", "Ru", "Ru", "Ru", "Ru", "Ru", "Ru", "Ru", "Ru", "Ru", "Ru", "Ru", "Ru", "Ru", "Ru", "Ru", "Ru", "F", "Ru", "Ru", "Ru", "Ru", "Ru", "Ru", "Ru", "Ru", "Ru", "Ru", "Ru", "Ru", "Ru", "Ru", "Ru", "Ru", "Ru", "Ru", "Ru", "Ru", "Ru", "Ru", "Ru", "Ru", "Ru", "Ru", "Ru", "Ru", "Ru", "Ru", "Ru", "Ru"], "cell": [[6.75925, 2.341473, 0.0], [1.35185, 7.024419, 0.0], [0.225308, 2.809767, 25.827049]], "positions": [[1.424382, 3.529843, 22.647163], [6.821567, 5.180843, 20.526052], [2.748676, 5.876049, 22.622485], [1.382388, 5.061487, 20.521768], [4.086963, 8.227234, 22.661332], [2.713804, 7.383951, 20.507459], [5.477674, 10.559674, 22.622883], [4.181318, 9.760753, 20.540578], [5.465804, 5.894567, 22.627106], [4.113094, 5.103052, 20.59986], [6.815121, 8.234788, 22.632244], [5.431802, 7.458048, 20.537086], [8.181648, 10.581587, 22.645598], [6.854129, 9.792504, 20.51242], [1.18479, 0.734414, 1.086206], [8.16223, 12.139866, 24.760073], [2.534209, 3.083544, 1.089169], [1.410193, 5.104052, 24.754762], [3.892159, 5.420143, 1.115321], [2.762179, 7.443251, 24.76642], [5.238942, 7.761458, 1.093761], [4.117298, 9.788689, 24.76354], [5.235008, 3.086121, 1.089891], [4.114053, 5.104489, 24.763232], [6.5921, 5.42493, 1.082423], [5.459852, 7.449997, 24.742466], [7.942601, 7.768911, 1.084179], [6.818911, 9.792267, 24.759163], [2.511637, 7.734112, 5.348841], [7.934625, 9.351482, 3.202997], [2.545027, 3.092602, 5.332226], [1.184005, 2.28984, 3.189364], [3.923097, 5.384683, 5.383094], [2.541794, 4.642517, 3.227669], [5.22967, 7.723097, 5.259129], [3.863343, 6.97606, 3.206433], [5.147606, 3.103041, 5.284002], [3.869122, 2.304336, 3.220968], [6.644063, 5.468177, 5.320134], [5.261001, 4.652657, 3.216376], [7.975179, 7.825259, 5.280618], [6.613006, 6.98706, 3.221962], [1.082847, 4.755114, 16.120312], [6.355971, 6.860407, 18.243326], [3.559338, 3.716662, 16.128268], [1.912312, 3.443261, 18.247441], [7.380868, 9.759033, 16.122369], [5.836544, 9.45064, 18.249291], [3.173264, 6.39839, 16.137778], [1.576591, 6.25608, 18.249896], [5.680585, 5.401548, 16.143277], [4.084256, 5.063904, 18.52937], [2.783504, 9.067888, 16.118862], [-0.025571, 1.778237, 18.248668], [5.302003, 8.029794, 16.126628], [3.767967, 7.964449, 18.273704], [1.050102, 4.715818, 11.872839], [6.26303, 6.831544, 14.014022], [3.561534, 3.714901, 11.866652], [2.017583, 3.494346, 14.028455], [7.421487, 9.733385, 11.865941], [5.864807, 9.514623, 14.019273], [3.169755, 6.395821, 11.864323], [1.631453, 6.178692, 14.015879], [5.677092, 5.389283, 11.866736], [4.137791, 5.167944, 14.031055], [1.430871, 2.043242, 11.848304], [-0.115566, 1.828186, 14.017484], [5.29575, 8.065593, 11.86348], [3.747277, 7.836678, 14.027029], [1.001984, 4.643436, 7.664328], [6.248313, 6.819556, 9.736089], [3.591611, 3.718048, 7.599383], [2.028726, 3.481622, 9.750046], [7.511585, 9.701436, 7.623651], [4.539932, 2.513364, 9.746201], [3.154106, 6.421233, 7.67284], [1.630345, 6.140479, 9.732631], [5.638401, 5.382987, 7.653906], [4.119283, 5.158548, 9.767737], [1.412634, 2.04528, 7.557004], [-0.111304, 1.818123, 9.725715], [5.302658, 8.099389, 7.705635], [3.733333, 7.851002, 9.737839]]}, "relaxed_by_dft_angstrom": {"symbols": ["Ru", "Ru", "Ru", "Ru", "Ru", "Ru", "Ru", "Ru", "Ru", "Ru", "Ru", "Ru", "Ru", "Ru", "Ru", "Ru", "Ru", "Ru", "Ru", "Ru", "Ru", "Ru", "Ru", "Ru", "Ru", "Ru", "Ru", "Ru", "Ru", "Ru", "Ru", "Ru", "Ru", "Ru", "Ru", "Ru", "Ru", "Ru", "Ru", "Ru", "Ru", "Ru", "Ru", "Ru", "Ru", "Ru", "Ru", "Ru", "Ru", "Ru", "Ru", "F", "Ru", "Ru", "Ru", "Ru", "Ru", "Ru", "Ru", "Ru", "Ru", "Ru", "Ru", "Ru", "Ru", "Ru", "Ru", "Ru", "Ru", "Ru", "Ru", "Ru", "Ru", "Ru", "Ru", "Ru", "Ru", "Ru", "Ru", "Ru", "Ru", "Ru", "Ru", "Ru"], "cell": [[6.75925, 2.341473, 0.0], [1.35185, 7.024419, 0.0], [0.225308, 2.809767, 25.827049]], "positions": [[1.411536, 3.480073, 22.655642], [6.809937, 5.107121, 20.549091], [2.736575, 5.822419, 22.624837], [1.37727, 5.037069, 20.496311], [4.089345, 8.171666, 22.665362], [2.705751, 7.35035, 20.518027], [5.455517, 10.504963, 22.625655], [4.146487, 9.697637, 20.513608], [5.449136, 5.839883, 22.63341], [4.105818, 5.041088, 20.603294], [6.80467, 8.167602, 22.643058], [5.442226, 7.391775, 20.558781], [8.169984, 10.521674, 22.643717], [6.854782, 9.70947, 20.556226], [1.167289, 0.677202, 1.093768], [8.151664, 12.076561, 24.766954], [2.515488, 3.02174, 1.096633], [1.396952, 5.045556, 24.746781], [3.875565, 5.357002, 1.108188], [2.747381, 7.380509, 24.758318], [5.222701, 7.693182, 1.085266], [4.103681, 9.72948, 24.757], [5.216481, 3.019474, 1.087746], [4.097713, 5.046811, 24.78025], [6.57877, 5.35777, 1.087657], [5.446304, 7.38813, 24.760475], [7.929597, 7.705104, 1.086563], [6.805241, 9.732725, 24.765859], [2.495338, 7.693784, 5.344335], [7.920599, 9.280175, 3.205861], [2.533586, 3.027735, 5.317959], [1.17057, 2.227514, 3.184242], [3.887494, 5.316391, 5.379941], [2.526233, 4.583911, 3.227605], [5.209854, 7.646346, 5.276651], [3.854168, 6.9137, 3.200093], [5.142987, 3.040641, 5.313062], [3.857745, 2.227745, 3.228094], [6.612255, 5.363636, 5.301657], [5.228778, 4.579183, 3.227721], [7.951214, 7.738766, 5.285094], [6.586344, 6.914611, 3.222315], [1.085703, 4.813021, 16.114924], [6.33682, 6.950039, 18.238205], [3.555295, 3.792279, 16.101692], [1.926757, 3.505777, 18.251194], [7.399171, 9.822582, 16.119854], [5.831957, 9.526351, 18.215249], [3.185693, 6.447673, 16.137774], [1.556503, 6.296103, 18.248091], [5.689835, 5.470839, 16.139419], [4.2691, 4.787196, 18.542675], [2.797058, 9.132893, 16.120078], [-0.000397, 1.824611, 18.219638], [5.305251, 8.09692, 16.140556], [3.765993, 8.023347, 18.273377], [1.059943, 4.787869, 11.872552], [6.276297, 6.902177, 14.011084], [3.570044, 3.788405, 11.863976], [2.022229, 3.561741, 14.022985], [7.441665, 9.805502, 11.872142], [5.87391, 9.579344, 14.011879], [3.184845, 6.470836, 11.855853], [1.643723, 6.248967, 14.016928], [5.692427, 5.459943, 11.864312], [4.152696, 5.239545, 14.029009], [1.442984, 2.115646, 11.84446], [-0.103599, 1.893, 14.011827], [5.30722, 8.138163, 11.87752], [3.759706, 7.904582, 14.023366], [1.042063, 4.731811, 7.668601], [6.263357, 6.911331, 9.731746], [3.595978, 3.79215, 7.607375], [2.043242, 3.558477, 9.746422], [7.517534, 9.805346, 7.635283], [4.54899, 2.582134, 9.746963], [3.163239, 6.494765, 7.624121], [1.647332, 6.226358, 9.72677], [5.666749, 5.476164, 7.650582], [4.140571, 5.235128, 9.780924], [1.423867, 2.102953, 7.597842], [-0.104595, 1.897966, 9.719124], [5.304623, 8.183624, 7.676376], [3.758314, 7.919669, 9.726265]]}}], "run_times": ["r²SCAN lattice constants in the DFT code (2 atoms): 54 s on 16 vCPUs (Intel Xeon).", "r²SCAN equation of state in the DFT code (2 atoms): 19 s on 16 vCPUs (AMD EPYC).", "vibrations with the learned potential PET-OMat (96 atoms): 56 s on 16 vCPUs (AMD EPYC).", "search for sites, and vibrations, with the learned potential PET-OMat, 4 runs (80 to 96 atoms): 106 to 280 s each on 16 vCPUs (AMD EPYC, Intel Xeon).", "r²SCAN relaxation, 11 runs (80 to 96 atoms): 39 to 2,873 s each on 16 vCPUs (AMD EPYC, Intel Xeon).", "r²SCAN relaxation (96 atoms): 890 s on 60 vCPUs (AMD EPYC).", "search for the boundary's structure with the learned potential PET-OMat, 3 runs (80 to 88 atoms): 65 to 67 s each on 16 vCPUs (AMD EPYC)."]}